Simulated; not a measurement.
{"material": "Mn in hcp Co at 850 K", "family": "solutes at the grain boundaries of liners, plugs and other chip metals", "design": {"metal": "hcp Co", "solute": "Mn", "kelvin": 850}, "subject": "A solute's segregation to high-angle grain boundaries of a metal", "method": "The DFT code: r²SCAN with PAW at 420 eV and Gaussian smearing of 0.2 eV, extrapolated to none, with spin where the host is Co, and a starting spin on solutes that may keep one. One solute lies in a crystal of 96 to 128 atoms, or at one of three high-angle boundaries in a periodic bicrystal of 80 to 112. The learned potential PET-OMat (or PET-MAD, for Ti, and for O and F in Co, Mo and W) picks up to four sites at each, and DFT relaxes them. The boundaries' widths, the harmonic vibrations and the thermal expansion come from such a potential. White and Coghlan's isotherm combines the sites. Each energy is corrected, from DFT's stress, for the strain that the cell would release if the grain could swell or the boundary widen. The boundary's stiffness is the potential's.", "check_against_measurements": {"summary": "No usable free energy of one solute was found measured in any of these metals, so the checks are on others. On fourteen pairs in Cu, Ni, Al, Pt and Nb, the change between two solutes was 0.28 eV off, against 0.46 for predicting no change, and on ten in Fe it was 0.55 against 0.35, mostly since P and S were 1.1 and 0.7 eV too strong, with nearly every large change in the right direction. The measured values were about 0.6 of ours, so the error grows with the strength. Four pairs in hcp metals were checked, which is too few for a verdict. Ca and Y in Mg (−0.37 and −0.25 eV) were near the −0.32 and −0.27 that we derived from single boundaries' profiles (Mouhib 2024, whose own value from the peak is about −0.16, and Robson 2016). Co and Cr in Zr were too strong by 1.2 and 0.5 eV, against tracer diffusion's −0.07 and 0 (Corvalán Moya 2007), and the cause is unchecked. In an as-grown Ru film, which needn't be at equilibrium, one impurity that segregates in our calculation wasn't enriched at the boundaries (Wang and co-workers). Nothing checks the deepest site or the added volume, and the clean boundaries' energies, which the reports print, failed a check against hot metals, by threefold in W and Mo.", "properties": {"free energy of segregation to the boundaries": {"bar": "unchecked", "least_change_taken_as_resolved": "0.7 eV"}}, "failed": {"a clean boundary's energy": "an error in a change of 0.60 in the logarithm, against a bar of 0.30 and 0.50 for predicting no change"}}, "limits": "Three ordered boundaries stand for a polycrystal's. The sites fill independently, so solutes neither attract nor repel one another, beyond their own images 5 to 10 Å away. Whether the solute would dissolve or precipitate isn't tested. A site is set aside if the boundary rebuilds around it and stays so without the solute. In the small cell one grain can slide about 1 Å towards a solute. Such sites are kept, and their number is rough. A solute with no preference comes out near −0.05 eV, since the sites that are counted can make several monolayers. The boundaries in Ti, hcp Co and Au include twins or other boundaries of low energy, since some that are more general rebuild in the potential. r²SCAN in the DFT code gives hcp Co a fault of −75 mJ/m², against a measured 27 (Korner 1983), and magnetises Pd, which is held nonmagnetic here. The causes are unchecked. A solute with spin starts from one state in each cell, and no lower one is sought. In test cells of non-magnetic metals, of which only Cu's had a grain boundary, other starts lowered none by more than 0.13 eV, except Co in Au (0.7 eV). At the twist boundaries of Ti and hcp Co, the k-mesh lacks some of the cell's symmetry along its long axis, which the DFT code may warn of. The effect wasn't measured.", "values": [{"property": "volume that one dissolved atom adds", "value": 3.158, "unit": "Å³"}, {"property": "free energy of segregation to the boundaries", "value": -0.444, "unit": "eV"}, {"property": "segregation energy at the deepest site that was calculated", "value": -0.409, "unit": "eV"}], "free_energy_of_segregation_eV_by_kelvin": {"400": -0.407, "500": -0.411, "600": -0.417, "700": -0.427, "800": -0.438, "900": -0.45}, "report": "Co is hcp here, with a = 2.471 Å, c = 4.017 Å and a bulk modulus of 233 GPa, and is ferromagnetic, with 1.88 µB an atom.\nIn the grain, Mn (in place of one Co, 12 neighbours at 2.51–2.53 Å and the next at 3.47, +3.3 µB) changes the volume by +3.16 Å³, or +30% of one Co atom's. The learned potential PET-OMat relaxed that cell, and r²SCAN relaxed it further.\nThe energy to move one Mn from the grain to each site, without vibrations, so that a negative one attracts it. The learned potential PET-OMat picked and first relaxed these sites, and r²SCAN in the DFT code relaxed them further wherever its forces asked for that. A site's number names a place in that clean boundary, and is the same for every solute in this metal. Its count can take in other sites that are nearly alike.\n  (11-22) twin, clean 0.46 J/m² at 0 K:\n    -0.41 eV, counted as 19.8 sites/nm² (in place of one Co, 0.5 Å from site 1, with like sites only 2.31 Å apart, 13 neighbours at 2.41–3.01 Å and the next at 3.36, +3.3 µB)\n    -0.27 eV, counted as 9.9 sites/nm² (in place of one Co, 0.1 Å from site 3, with like sites only 2.48 Å apart, 12 neighbours at 2.49–2.64 Å and the next at 3.32, +3.4 µB)\n    -0.08 eV, counted as 49.5 sites/nm² (in place of one Co, 0.0 Å from site 5, with like sites only 2.46 Å apart, 12 neighbours at 2.49–2.57 Å and the next at 3.40, +3.3 µB)\n    Sites set aside, since the metal stayed rebuilt in the potential once the solute was gone: 1.\n  (10-13) twin, clean 0.31 J/m² at 0 K:\n    -0.33 eV, counted as 5.3 sites/nm² (in place of one Co, 0.0 Å from site 4, with like sites only 2.47 Å apart, 12 neighbours at 2.52–2.59 Å and the next at 3.47, +3.4 µB)\n    -0.20 eV, counted as 10.7 sites/nm² (in place of one Co, 0.1 Å from site 1, with like sites only 2.33 Å apart, 11 neighbours at 2.39–2.56 Å and the next at 3.33, +3.3 µB)\n    -0.18 eV, counted as 32.1 sites/nm² (in place of one Co, 0.0 Å from site 7, with like sites only 2.45 Å apart, 12 neighbours at 2.48–2.59 Å and the next at 3.41, +3.4 µB)\n  Σ7(0001) twist, clean 0.39 J/m² at 0 K:\n    -0.21 eV, counted as 16.2 sites/nm² (in place of one Co, 0.0 Å from site 1, with like sites only 2.26 Å apart, 10 neighbours at 2.35–2.59 Å and the next at 2.80, +3.3 µB)\n    -0.20 eV, counted as 54.0 sites/nm² (in place of one Co, 0.0 Å from site 3, 12 neighbours at 2.43–2.56 Å and the next at 3.42, +3.3 µB)\n    -0.14 eV, counted as 16.2 sites/nm² (in place of one Co, 0.1 Å from site 2, with like sites only 2.35 Å apart, 13 neighbours at 2.39–3.05 Å and the next at 3.42, +3.3 µB)\nTo the three boundaries together, at 850 K and a quarter of a monolayer, the free energy of segregation is -0.44 eV. It would be -0.36 without the vibrations and thermal expansion, which are the learned potential's, on the structures that it relaxed.\nThe isotherm gives every solute a lone atom's energy, even on neighbouring sites. If only every second one could fill where like sites are marked as close, and no site but those listed, the free energy would be -0.39 eV.", "cells": [{"cell": "clean grain", "dft_version": "0.2.0", "k_mesh": [7, 7, 5], "energy_eV": -492626.2541884353, "stress_GPa": [[-0.0817, 0.0, -0.0], [0.0, -0.0817, -0.0], [-0.0, -0.0, -0.3744]], "total_site_moment_bohr_magnetons": 180.86, "start_made_by": "the ideal lattice", "start_angstrom": {"symbols": ["Co", "Co", "Co", "Co", "Co", "Co", "Co", "Co", "Co", "Co", "Co", "Co", "Co", "Co", "Co", "Co", "Co", "Co", "Co", "Co", "Co", "Co", "Co", "Co", "Co", "Co", "Co", "Co", "Co", "Co", "Co", "Co", "Co", "Co", "Co", "Co", "Co", "Co", "Co", "Co", "Co", "Co", "Co", "Co", "Co", "Co", "Co", "Co", "Co", "Co", "Co", "Co", "Co", "Co", "Co", "Co", "Co", "Co", "Co", "Co", "Co", "Co", "Co", "Co", "Co", "Co", "Co", "Co", "Co", "Co", "Co", "Co", "Co", "Co", "Co", "Co", "Co", "Co", "Co", "Co", "Co", "Co", "Co", "Co", "Co", "Co", "Co", "Co", "Co", "Co", "Co", "Co", "Co", "Co", "Co", "Co"], "cell": [[9.8848, 0.0, 0.0], [-4.9424, 8.560488, 0.0], [0.0, 0.0, 12.0507]], "positions": [[0.0, 0.0, 0.0], [0.0, 1.426748, 2.00845], [0.0, 0.0, 4.0169], [0.0, 1.426748, 6.02535], [0.0, 0.0, 8.0338], [0.0, 1.426748, 10.04225], [-1.2356, 2.140122, 0.0], [-1.2356, 3.56687, 2.00845], [-1.2356, 2.140122, 4.0169], [-1.2356, 3.56687, 6.02535], [-1.2356, 2.140122, 8.0338], [-1.2356, 3.56687, 10.04225], [-2.4712, 4.280244, 0.0], [-2.4712, 5.706992, 2.00845], [-2.4712, 4.280244, 4.0169], [-2.4712, 5.706992, 6.02535], [-2.4712, 4.280244, 8.0338], [-2.4712, 5.706992, 10.04225], [-3.7068, 6.420366, 0.0], [-3.7068, 7.847114, 2.00845], [-3.7068, 6.420366, 4.0169], [-3.7068, 7.847114, 6.02535], [-3.7068, 6.420366, 8.0338], [-3.7068, 7.847114, 10.04225], [2.4712, 0.0, 0.0], [2.4712, 1.426748, 2.00845], [2.4712, 0.0, 4.0169], [2.4712, 1.426748, 6.02535], [2.4712, 0.0, 8.0338], [2.4712, 1.426748, 10.04225], [1.2356, 2.140122, 0.0], [1.2356, 3.56687, 2.00845], [1.2356, 2.140122, 4.0169], [1.2356, 3.56687, 6.02535], [1.2356, 2.140122, 8.0338], [1.2356, 3.56687, 10.04225], [0.0, 4.280244, 0.0], [0.0, 5.706992, 2.00845], [0.0, 4.280244, 4.0169], [0.0, 5.706992, 6.02535], [0.0, 4.280244, 8.0338], [0.0, 5.706992, 10.04225], [-1.2356, 6.420366, 0.0], [-1.2356, 7.847114, 2.00845], [-1.2356, 6.420366, 4.0169], [-1.2356, 7.847114, 6.02535], [-1.2356, 6.420366, 8.0338], [-1.2356, 7.847114, 10.04225], [4.9424, 0.0, 0.0], [4.9424, 1.426748, 2.00845], [4.9424, 0.0, 4.0169], [4.9424, 1.426748, 6.02535], [4.9424, 0.0, 8.0338], [4.9424, 1.426748, 10.04225], [3.7068, 2.140122, 0.0], [3.7068, 3.56687, 2.00845], [3.7068, 2.140122, 4.0169], [3.7068, 3.56687, 6.02535], [3.7068, 2.140122, 8.0338], [3.7068, 3.56687, 10.04225], [2.4712, 4.280244, 0.0], [2.4712, 5.706992, 2.00845], [2.4712, 4.280244, 4.0169], [2.4712, 5.706992, 6.02535], [2.4712, 4.280244, 8.0338], [2.4712, 5.706992, 10.04225], [1.2356, 6.420366, 0.0], [1.2356, 7.847114, 2.00845], [1.2356, 6.420366, 4.0169], [1.2356, 7.847114, 6.02535], [1.2356, 6.420366, 8.0338], [1.2356, 7.847114, 10.04225], [7.4136, 0.0, 0.0], [7.4136, 1.426748, 2.00845], [7.4136, 0.0, 4.0169], [7.4136, 1.426748, 6.02535], [7.4136, 0.0, 8.0338], [7.4136, 1.426748, 10.04225], [6.178, 2.140122, 0.0], [6.178, 3.56687, 2.00845], [6.178, 2.140122, 4.0169], [6.178, 3.56687, 6.02535], [6.178, 2.140122, 8.0338], [6.178, 3.56687, 10.04225], [4.9424, 4.280244, 0.0], [4.9424, 5.706992, 2.00845], [4.9424, 4.280244, 4.0169], [4.9424, 5.706992, 6.02535], [4.9424, 4.280244, 8.0338], [4.9424, 5.706992, 10.04225], [3.7068, 6.420366, 0.0], [3.7068, 7.847114, 2.00845], [3.7068, 6.420366, 4.0169], [3.7068, 7.847114, 6.02535], [3.7068, 6.420366, 8.0338], [3.7068, 7.847114, 10.04225]]}, "relaxed_by_dft_angstrom": {"symbols": ["Co", "Co", "Co", "Co", "Co", "Co", "Co", "Co", "Co", "Co", "Co", "Co", "Co", "Co", "Co", "Co", "Co", "Co", "Co", "Co", "Co", "Co", "Co", "Co", "Co", "Co", "Co", "Co", "Co", "Co", "Co", "Co", "Co", "Co", "Co", "Co", "Co", "Co", "Co", "Co", "Co", "Co", "Co", "Co", "Co", "Co", "Co", "Co", "Co", "Co", "Co", "Co", "Co", "Co", "Co", "Co", "Co", "Co", "Co", "Co", "Co", "Co", "Co", "Co", "Co", "Co", "Co", "Co", "Co", "Co", "Co", "Co", "Co", "Co", "Co", "Co", "Co", "Co", "Co", "Co", "Co", "Co", "Co", "Co", "Co", "Co", "Co", "Co", "Co", "Co", "Co", "Co", "Co", "Co", "Co", "Co"], "cell": [[9.8848, 0.0, 0.0], [-4.9424, 8.560488, 0.0], [0.0, 0.0, 12.0507]], "positions": [[-0.0, 0.0, -0.0], [-0.0, 1.426748, 2.00845], [-0.0, 0.0, 4.0169], [-0.0, 1.426748, 6.02535], [-0.0, 0.0, 8.0338], [-0.0, 1.426748, 10.04225], [-1.2356, 2.140122, -0.0], [-1.2356, 3.56687, 2.00845], [-1.2356, 2.140122, 4.0169], [-1.2356, 3.56687, 6.02535], [-1.2356, 2.140122, 8.0338], [-1.2356, 3.56687, 10.04225], [-2.4712, 4.280244, -0.0], [-2.4712, 5.706992, 2.00845], [-2.4712, 4.280244, 4.0169], [-2.4712, 5.706992, 6.02535], [-2.4712, 4.280244, 8.0338], [-2.4712, 5.706992, 10.04225], [-3.7068, 6.420366, -0.0], [-3.7068, 7.847114, 2.00845], [-3.7068, 6.420366, 4.0169], [-3.7068, 7.847114, 6.02535], [-3.7068, 6.420366, 8.0338], [-3.7068, 7.847114, 10.04225], [2.4712, 0.0, -0.0], [2.4712, 1.426748, 2.00845], [2.4712, 0.0, 4.0169], [2.4712, 1.426748, 6.02535], [2.4712, 0.0, 8.0338], [2.4712, 1.426748, 10.04225], [1.2356, 2.140122, -0.0], [1.2356, 3.56687, 2.00845], [1.2356, 2.140122, 4.0169], [1.2356, 3.56687, 6.02535], [1.2356, 2.140122, 8.0338], [1.2356, 3.56687, 10.04225], [-0.0, 4.280244, -0.0], [-0.0, 5.706992, 2.00845], [-0.0, 4.280244, 4.0169], [-0.0, 5.706992, 6.02535], [-0.0, 4.280244, 8.0338], [-0.0, 5.706992, 10.04225], [-1.2356, 6.420366, -0.0], [-1.2356, 7.847114, 2.00845], [-1.2356, 6.420366, 4.0169], [-1.2356, 7.847114, 6.02535], [-1.2356, 6.420366, 8.0338], [-1.2356, 7.847114, 10.04225], [4.9424, 0.0, -0.0], [4.9424, 1.426748, 2.00845], [4.9424, 0.0, 4.0169], [4.9424, 1.426748, 6.02535], [4.9424, 0.0, 8.0338], [4.9424, 1.426748, 10.04225], [3.7068, 2.140122, -0.0], [3.7068, 3.56687, 2.00845], [3.7068, 2.140122, 4.0169], [3.7068, 3.56687, 6.02535], [3.7068, 2.140122, 8.0338], [3.7068, 3.56687, 10.04225], [2.4712, 4.280244, -0.0], [2.4712, 5.706992, 2.00845], [2.4712, 4.280244, 4.0169], [2.4712, 5.706992, 6.02535], [2.4712, 4.280244, 8.0338], [2.4712, 5.706992, 10.04225], [1.2356, 6.420366, -0.0], [1.2356, 7.847114, 2.00845], [1.2356, 6.420366, 4.0169], [1.2356, 7.847114, 6.02535], [1.2356, 6.420366, 8.0338], [1.2356, 7.847114, 10.04225], [7.4136, 0.0, -0.0], [7.4136, 1.426748, 2.00845], [7.4136, 0.0, 4.0169], [7.4136, 1.426748, 6.02535], [7.4136, 0.0, 8.0338], [7.4136, 1.426748, 10.04225], [6.178, 2.140122, -0.0], [6.178, 3.56687, 2.00845], [6.178, 2.140122, 4.0169], [6.178, 3.56687, 6.02535], [6.178, 2.140122, 8.0338], [6.178, 3.56687, 10.04225], [4.9424, 4.280244, -0.0], [4.9424, 5.706992, 2.00845], [4.9424, 4.280244, 4.0169], [4.9424, 5.706992, 6.02535], [4.9424, 4.280244, 8.0338], [4.9424, 5.706992, 10.04225], [3.7068, 6.420366, -0.0], [3.7068, 7.847114, 2.00845], [3.7068, 6.420366, 4.0169], [3.7068, 7.847114, 6.02535], [3.7068, 6.420366, 8.0338], [3.7068, 7.847114, 10.04225]]}}, {"cell": "grain with one Mn", "site": "in place of one Co, 12 neighbours at 2.51–2.53 Å and the next at 3.47, +3.3 µB", "energy_from_the_grain_eV": 0.0, "dft_version": "0.2.0", "k_mesh": [7, 7, 5], "energy_eV": -491398.42242709233, "stress_GPa": [[-0.5944, -0.0, -0.0], [-0.0, -0.5944, -0.0], [-0.0, -0.0, -1.5099]], "total_site_moment_bohr_magnetons": 182.11, "start_made_by": "relaxation in the learned potential PET-OMat", "start_angstrom": {"symbols": ["Mn", "Co", "Co", "Co", "Co", "Co", "Co", "Co", "Co", "Co", "Co", "Co", "Co", "Co", "Co", "Co", "Co", "Co", "Co", "Co", "Co", "Co", "Co", "Co", "Co", "Co", "Co", "Co", "Co", "Co", "Co", "Co", "Co", "Co", "Co", "Co", "Co", "Co", "Co", "Co", "Co", "Co", "Co", "Co", "Co", "Co", "Co", "Co", "Co", "Co", "Co", "Co", "Co", "Co", "Co", "Co", "Co", "Co", "Co", "Co", "Co", "Co", "Co", "Co", "Co", "Co", "Co", "Co", "Co", "Co", "Co", "Co", "Co", "Co", "Co", "Co", "Co", "Co", "Co", "Co", "Co", "Co", "Co", "Co", "Co", "Co", "Co", "Co", "Co", "Co", "Co", "Co", "Co", "Co", "Co", "Co"], "cell": [[9.8848, 0.0, 0.0], [-4.9424, 8.560488, 0.0], [0.0, 0.0, 12.0507]], "positions": [[0.000944, 0.003896, 0.004883], [0.000944, 1.442326, 2.037707], [0.000944, 0.003896, 4.023246], [0.000944, 1.430952, 6.030233], [0.000944, 0.003896, 8.037221], [0.000944, 1.442326, 10.022759], [-1.239698, 2.162977, 0.004883], [-1.234961, 3.573391, 2.016553], [-1.237089, 2.145464, 4.025535], [-1.234516, 3.571491, 6.030233], [-1.237089, 2.145464, 8.034931], [-1.234961, 3.573391, 10.043913], [-2.468257, 4.285294, 0.004883], [-2.468135, 5.709312, 2.016553], [-2.47071, 4.283878, 4.023379], [-2.469558, 5.710647, 6.030233], [-2.47071, 4.283878, 8.037088], [-2.468135, 5.709312, 10.043913], [-3.691958, 6.410416, 0.004883], [-3.69574, 7.84517, 2.037707], [-3.70582, 6.421432, 4.025535], [-3.705589, 7.850856, 6.030233], [-3.70582, 6.421432, 8.034931], [-3.69574, 7.84517, 10.022759], [2.491084, -0.001217, 0.004883], [2.46517, 1.426618, 2.002473], [2.474613, 0.005281, 4.025535], [2.47295, 1.43111, 6.030233], [2.474613, 0.005281, 8.034931], [2.46517, 1.426618, 10.057993], [1.241586, 2.162977, 0.004883], [1.236849, 3.573391, 2.016553], [1.238978, 2.145464, 4.025535], [1.236404, 3.571491, 6.030233], [1.238978, 2.145464, 8.034931], [1.236849, 3.573391, 10.043913], [0.000944, 4.286932, 0.004883], [0.000944, 5.710888, 2.015712], [0.000944, 4.284382, 4.023117], [0.000944, 5.710888, 6.030233], [0.000944, 4.284382, 8.037349], [0.000944, 5.710888, 10.044755], [-1.232238, 6.422867, 0.004883], [-1.23223, 7.849962, 2.016553], [-1.234446, 6.424141, 4.023117], [-1.234098, 7.850527, 6.030233], [-1.234446, 6.424141, 8.037349], [-1.23223, 7.849962, 10.043913], [4.943344, 0.001588, 0.004883], [4.943344, 1.429837, 2.013188], [4.943344, 0.004421, 4.023379], [4.943344, 1.431701, 6.030233], [4.943344, 0.004421, 8.037088], [4.943344, 1.429837, 10.047278], [3.708995, 2.144741, 0.004883], [3.707045, 3.57117, 2.013188], [3.706866, 2.143512, 4.018688], [3.708659, 3.570238, 6.030233], [3.706866, 2.143512, 8.041778], [3.707045, 3.57117, 10.047278], [2.470145, 4.285294, 0.004883], [2.470023, 5.709312, 2.016553], [2.472598, 4.283878, 4.023379], [2.471446, 5.710647, 6.030233], [2.472598, 4.283878, 8.037088], [2.470023, 5.709312, 10.043913], [1.234126, 6.422867, 0.004883], [1.234118, 7.849962, 2.016553], [1.236334, 6.424141, 4.023117], [1.235986, 7.850527, 6.030233], [1.236334, 6.424141, 8.037349], [1.234118, 7.849962, 10.043913], [7.395604, -0.001217, 0.004883], [7.421519, 1.426618, 2.002473], [7.412075, 0.005281, 4.025535], [7.413738, 1.43111, 6.030233], [7.412075, 0.005281, 8.034931], [7.421519, 1.426618, 10.057993], [6.177693, 2.144741, 0.004883], [6.179643, 3.57117, 2.013188], [6.179822, 2.143512, 4.018688], [6.178029, 3.570238, 6.030233], [6.179822, 2.143512, 8.041778], [6.179643, 3.57117, 10.047278], [4.943344, 4.282696, 0.004883], [4.943344, 5.718942, 2.002473], [4.943344, 4.285154, 4.018688], [4.943344, 5.709957, 6.030233], [4.943344, 4.285154, 8.041778], [4.943344, 5.718942, 10.057993], [3.693846, 6.410416, 0.004883], [3.697628, 7.84517, 2.037707], [3.707709, 6.421432, 4.025535], [3.707477, 7.850856, 6.030233], [3.707709, 6.421432, 8.034931], [3.697628, 7.84517, 10.022759]]}, "relaxed_by_dft_angstrom": {"symbols": ["Mn", "Co", "Co", "Co", "Co", "Co", "Co", "Co", "Co", "Co", "Co", "Co", "Co", "Co", "Co", "Co", "Co", "Co", "Co", "Co", "Co", "Co", "Co", "Co", "Co", "Co", "Co", "Co", "Co", "Co", "Co", "Co", "Co", "Co", "Co", "Co", "Co", "Co", "Co", "Co", "Co", "Co", "Co", "Co", "Co", "Co", "Co", "Co", "Co", "Co", "Co", "Co", "Co", "Co", "Co", "Co", "Co", "Co", "Co", "Co", "Co", "Co", "Co", "Co", "Co", "Co", "Co", "Co", "Co", "Co", "Co", "Co", "Co", "Co", "Co", "Co", "Co", "Co", "Co", "Co", "Co", "Co", "Co", "Co", "Co", "Co", "Co", "Co", "Co", "Co", "Co", "Co", "Co", "Co", "Co", "Co"], "cell": [[9.8848, 0.0, 0.0], [-4.9424, 8.560488, 0.0], [0.0, 0.0, 12.0507]], "positions": [[0.000944, 0.003896, 0.004883], [0.000944, 1.447806, 2.078392], [0.000944, 0.003896, 4.038262], [0.000944, 1.435599, 6.030233], [0.000944, 0.003896, 8.022204], [0.000944, 1.447806, 9.982074], [-1.247196, 2.179279, 0.004883], [-1.233667, 3.576987, 2.019128], [-1.239344, 2.148519, 4.029217], [-1.234568, 3.574517, 6.030233], [-1.239344, 2.148519, 8.031249], [-1.233667, 3.576987, 10.041338], [-2.468161, 4.28535, 0.004883], [-2.464374, 5.708635, 2.019128], [-2.471671, 4.283323, 4.026493], [-2.466964, 5.709089, 6.030233], [-2.471671, 4.283323, 8.033973], [-2.464374, 5.708635, 10.041338], [-3.681589, 6.395772, 0.004883], [-3.690993, 7.842429, 2.078392], [-3.704302, 6.417952, 4.029217], [-3.701565, 7.848533, 6.030233], [-3.704302, 6.417952, 8.031249], [-3.690993, 7.842429, 9.982074], [2.508951, -0.002874, 0.004883], [2.462224, 1.424917, 1.998717], [2.478386, 0.005706, 4.029217], [2.473275, 1.431297, 6.030233], [2.478386, 0.005706, 8.031249], [2.462224, 1.424917, 10.061749], [1.249084, 2.179279, 0.004883], [1.235555, 3.576987, 2.019128], [1.241232, 2.148519, 4.029217], [1.236456, 3.574517, 6.030233], [1.241232, 2.148519, 8.031249], [1.235555, 3.576987, 10.041338], [0.000944, 4.296994, 0.004883], [0.000944, 5.710888, 2.024088], [0.000944, 4.283875, 4.026841], [0.000944, 5.710888, 6.030233], [0.000944, 4.283875, 8.033626], [0.000944, 5.710888, 10.036378], [-1.223524, 6.417835, 0.004883], [-1.229764, 7.847043, 2.019128], [-1.234886, 6.424395, 4.026841], [-1.231452, 7.849059, 6.030233], [-1.234886, 6.424395, 8.033626], [-1.229764, 7.847043, 10.041338], [4.943344, 0.001478, 0.004883], [4.943344, 1.430274, 2.016761], [4.943344, 0.005531, 4.026493], [4.943344, 1.432464, 6.030233], [4.943344, 0.005531, 8.033973], [4.943344, 1.430274, 10.043705], [3.714719, 2.148045, 0.004883], [3.707423, 3.570951, 2.016761], [3.706565, 2.143338, 4.017541], [3.70932, 3.569857, 6.030233], [3.706565, 2.143338, 8.042925], [3.707423, 3.570951, 10.043705], [2.47005, 4.28535, 0.004883], [2.466262, 5.708635, 2.019128], [2.473559, 4.283323, 4.026493], [2.468852, 5.709089, 6.030233], [2.473559, 4.283323, 8.033973], [2.466262, 5.708635, 10.041338], [1.225412, 6.417835, 0.004883], [1.231652, 7.847043, 2.019128], [1.236774, 6.424395, 4.026841], [1.23334, 7.849059, 6.030233], [1.236774, 6.424395, 8.033626], [1.231652, 7.847043, 10.041338], [7.377738, -0.002874, 0.004883], [7.424464, 1.424917, 1.998717], [7.408302, 0.005706, 4.029217], [7.413413, 1.431297, 6.030233], [7.408302, 0.005706, 8.031249], [7.424464, 1.424917, 10.061749], [6.171969, 2.148045, 0.004883], [6.179265, 3.570951, 2.016761], [6.180123, 2.143338, 4.017541], [6.177368, 3.569857, 6.030233], [6.180123, 2.143338, 8.042925], [6.179265, 3.570951, 10.043705], [4.943344, 4.276086, 0.004883], [4.943344, 5.722343, 1.998717], [4.943344, 4.285502, 4.017541], [4.943344, 5.709583, 6.030233], [4.943344, 4.285502, 8.042925], [4.943344, 5.722343, 10.061749], [3.683478, 6.395772, 0.004883], [3.692881, 7.842429, 2.078392], [3.70619, 6.417952, 4.029217], [3.703453, 7.848533, 6.030233], [3.70619, 6.417952, 8.031249], [3.692881, 7.842429, 9.982074]]}}, {"cell": "clean (11-22) twin boundary", "dft_version": "0.2.0", "k_mesh": [5, 5, 2], "energy_eV": -410519.5424346271, "stress_GPa": [[1.3604, -0.0, -0.0], [-0.0, 0.4799, -0.1752], [-0.0, -0.1752, 0.0908]], "total_site_moment_bohr_magnetons": 152.52, "start_made_by": "relaxation in the learned potential PET-OMat", "start_angstrom": {"symbols": ["Co", "Co", "Co", "Co", "Co", "Co", "Co", "Co", "Co", "Co", "Co", "Co", "Co", "Co", "Co", "Co", "Co", "Co", "Co", "Co", "Co", "Co", "Co", "Co", "Co", "Co", "Co", "Co", "Co", "Co", "Co", "Co", "Co", "Co", "Co", "Co", "Co", "Co", "Co", "Co", "Co", "Co", "Co", "Co", "Co", "Co", "Co", "Co", "Co", "Co", "Co", "Co", "Co", "Co", "Co", "Co", "Co", "Co", "Co", "Co", "Co", "Co", "Co", "Co", "Co", "Co", "Co", "Co", "Co", "Co", "Co", "Co", "Co", "Co", "Co", "Co", "Co", "Co", "Co", "Co"], "cell": [[4.280244, 4.716176, -0.0], [-4.280244, 4.716176, -0.0], [0.0, 0.786029, 21.322806]], "positions": [[0.723944, 2.575243, 16.57412], [1.429356, 4.933331, 16.57412], [-1.423323, 6.639956, 17.659697], [-0.703622, 8.998044, 17.659697], [-3.556902, 5.983425, 18.693677], [1.429957, 3.625337, 18.693677], [2.86173, 5.321001, 19.757704], [-0.70843, 7.679089, 19.757704], [0.722395, 4.665199, 20.803039], [-2.849339, 7.023287, 20.803039], [2.862517, 3.218918, 0.538792], [-0.709217, 5.577006, 0.538792], [0.721608, 2.563116, 1.584127], [-2.848552, 4.921204, 1.584127], [-1.41678, 6.616868, 2.648154], [3.570079, 4.25878, 2.648154], [0.716799, 1.244161, 3.682134], [1.4365, 3.602249, 3.682134], [-1.416178, 5.308874, 4.767712], [-0.710766, 7.666962, 4.767712], [3.580911, 5.60091, 15.579038], [-1.427612, 7.958998, 15.579038], [0.703545, 3.863299, 14.423604], [-2.830489, 6.221387, 14.423604], [-1.425213, 7.945922, 13.262714], [-0.701731, 5.587834, 13.262714], [0.724181, 2.568097, 12.275909], [1.429119, 4.926185, 12.275909], [-1.421159, 6.626844, 11.177672], [-0.705785, 8.984932, 11.177672], [0.718963, 1.257273, 10.164159], [1.434337, 3.615361, 10.164159], [-1.415941, 5.31602, 9.065922], [-0.711003, 7.674108, 9.065922], [0.714909, 4.65437, 8.079118], [1.438391, 2.296283, 8.079118], [2.843667, 4.020818, 6.918227], [-0.690367, 6.378906, 6.918227], [1.440789, 2.283207, 5.762793], [-3.567734, 4.641295, 5.762793], [0.723944, 7.291419, 16.57412], [-2.850888, 4.933331, 16.57412], [2.856921, 6.639956, 17.659697], [-0.703622, 4.281868, 17.659697], [0.723342, 5.983425, 18.693677], [1.429957, 8.341513, 18.693677], [-1.418514, 5.321001, 19.757704], [-0.70843, 2.962913, 19.757704], [0.722395, 9.381375, 20.803039], [1.430905, 7.023287, 20.803039], [-1.417727, 3.218918, 0.538792], [-0.709217, 0.86083, 0.538792], [0.721608, 7.279292, 1.584127], [1.431692, 4.921204, 1.584127], [-1.41678, 1.900692, 2.648154], [-0.710165, 4.25878, 2.648154], [0.716799, 5.960337, 3.682134], [-2.843743, 3.602249, 3.682134], [2.864065, 5.308874, 4.767712], [-0.710766, 2.950786, 4.767712], [-0.699333, 5.60091, 15.579038], [-1.427612, 3.242822, 15.579038], [0.703545, 8.579475, 14.423604], [1.449755, 6.221387, 14.423604], [-1.425213, 3.229747, 13.262714], [3.578513, 5.587834, 13.262714], [0.724181, 7.284273, 12.275909], [-2.851125, 4.926185, 12.275909], [2.859085, 6.626844, 11.177672], [-0.705785, 4.268756, 11.177672], [0.718963, 5.973449, 10.164159], [-2.845907, 3.615361, 10.164159], [2.864303, 5.31602, 9.065922], [-0.711003, 2.957932, 9.065922], [-3.565335, 4.65437, 8.079118], [1.438391, 7.012458, 8.079118], [-1.436577, 4.020818, 6.918227], [-0.690367, 1.66273, 6.918227], [1.440789, 6.999383, 5.762793], [0.71251, 4.641295, 5.762793]]}, "relaxed_by_dft_angstrom": {"symbols": ["Co", "Co", "Co", "Co", "Co", "Co", "Co", "Co", "Co", "Co", "Co", "Co", "Co", "Co", "Co", "Co", "Co", "Co", "Co", "Co", "Co", "Co", "Co", "Co", "Co", "Co", "Co", "Co", "Co", "Co", "Co", "Co", "Co", "Co", "Co", "Co", "Co", "Co", "Co", "Co", "Co", "Co", "Co", "Co", "Co", "Co", "Co", "Co", "Co", "Co", "Co", "Co", "Co", "Co", "Co", "Co", "Co", "Co", "Co", "Co", "Co", "Co", "Co", "Co", "Co", "Co", "Co", "Co", "Co", "Co", "Co", "Co", "Co", "Co", "Co", "Co", "Co", "Co", "Co", "Co"], "cell": [[4.280244, 4.716176, 0.0], [-4.280244, 4.716176, 0.0], [0.0, 0.786029, 21.322806]], "positions": [[0.732962, 2.529974, 16.562484], [1.420337, 4.888062, 16.562484], [-1.426936, 6.599823, 17.658093], [-0.700009, 8.957911, 17.658093], [-3.56011, 5.962594, 18.68955], [1.433165, 3.604506, 18.68955], [2.861705, 5.31477, 19.758347], [-0.708406, 7.672858, 19.758347], [0.724321, 4.660887, 20.80102], [-2.851266, 7.018975, 20.80102], [2.864443, 3.22323, 0.540811], [-0.711144, 5.581318, 0.540811], [0.721583, 2.569347, 1.583484], [-2.848528, 4.927435, 1.583484], [-1.419988, 6.637699, 2.652281], [3.573287, 4.279611, 2.652281], [0.713186, 1.284294, 3.683738], [1.440113, 3.642382, 3.683738], [-1.40716, 5.354143, 4.779347], [-0.719785, 7.712231, 4.779347], [3.563577, 5.572901, 15.574572], [-1.410278, 7.930989, 15.574572], [0.697778, 3.814383, 14.421093], [-2.824722, 6.172471, 14.421093], [-1.410593, 7.943969, 13.262418], [-0.716351, 5.585881, 13.262418], [0.733114, 2.537089, 12.284213], [1.420186, 4.895177, 12.284213], [-1.429402, 6.611504, 11.176826], [-0.697543, 8.969592, 11.176826], [0.71072, 1.272613, 10.165005], [1.442579, 3.630701, 10.165005], [-1.407008, 5.347028, 9.057618], [-0.719936, 7.705116, 9.057618], [0.729529, 4.656324, 8.079413], [1.423771, 2.298236, 8.079413], [2.8379, 4.069734, 6.920738], [-0.6846, 6.427822, 6.920738], [1.423455, 2.311216, 5.76726], [-3.5504, 4.669304, 5.76726], [0.732962, 7.24615, 16.562484], [-2.859907, 4.888062, 16.562484], [2.853308, 6.599823, 17.658093], [-0.700009, 4.241735, 17.658093], [0.720134, 5.962594, 18.68955], [1.433165, 8.320682, 18.68955], [-1.418539, 5.31477, 19.758347], [-0.708406, 2.956682, 19.758347], [0.724321, 9.377063, 20.80102], [1.428978, 7.018975, 20.80102], [-1.415801, 3.22323, 0.540811], [-0.711144, 0.865142, 0.540811], [0.721583, 7.285523, 1.583484], [1.431716, 4.927435, 1.583484], [-1.419988, 1.921523, 2.652281], [-0.706957, 4.279611, 2.652281], [0.713186, 6.00047, 3.683738], [-2.840131, 3.642382, 3.683738], [2.873084, 5.354143, 4.779347], [-0.719785, 2.996055, 4.779347], [-0.716667, 5.572901, 15.574572], [-1.410278, 3.214813, 15.574572], [0.697778, 8.530559, 14.421093], [1.455522, 6.172471, 14.421093], [-1.410593, 3.227793, 13.262418], [3.563893, 5.585881, 13.262418], [0.733114, 7.253265, 12.284213], [-2.860058, 4.895177, 12.284213], [2.850842, 6.611504, 11.176826], [-0.697543, 4.253416, 11.176826], [0.71072, 5.988789, 10.165005], [-2.837665, 3.630701, 10.165005], [2.873236, 5.347028, 9.057618], [-0.719936, 2.98894, 9.057618], [-3.550715, 4.656324, 8.079413], [1.423771, 7.014412, 8.079413], [-1.442344, 4.069734, 6.920738], [-0.6846, 1.711646, 6.920738], [1.423455, 7.027392, 5.76726], [0.729844, 4.669304, 5.76726]]}}, {"cell": "(11-22) twin boundary with one Mn", "site": "in place of one Co, 0.5 Å from site 1, with like sites only 2.31 Å apart, 13 neighbours at 2.41–3.01 Å and the next at 3.36, +3.3 µB", "energy_from_the_grain_eV": -0.409, "dft_version": "0.2.0", "k_mesh": [5, 5, 2], "energy_eV": -409292.0893659089, "stress_GPa": [[0.1857, 0.1193, -0.089], [0.1193, -0.1852, 0.5081], [-0.089, 0.5081, -1.9134]], "total_site_moment_bohr_magnetons": 154.67, "start_made_by": "relaxation in the learned potential PET-OMat", "start_angstrom": {"symbols": ["Co", "Co", "Co", "Co", "Co", "Co", "Co", "Co", "Co", "Co", "Co", "Co", "Co", "Co", "Co", "Co", "Co", "Co", "Co", "Co", "Co", "Co", "Co", "Co", "Co", "Co", "Co", "Co", "Co", "Co", "Co", "Co", "Co", "Co", "Co", "Co", "Co", "Co", "Co", "Co", "Co", "Co", "Co", "Co", "Co", "Co", "Co", "Co", "Co", "Co", "Co", "Co", "Co", "Co", "Co", "Co", "Co", "Co", "Co", "Co", "Co", "Co", "Co", "Co", "Co", "Co", "Co", "Co", "Co", "Co", "Co", "Co", "Co", "Co", "Co", "Mn", "Co", "Co", "Co", "Co"], "cell": [[4.280244, 4.716176, 0.0], [-4.280244, 4.716176, 0.0], [0.0, 0.786029, 21.322806]], "positions": [[0.733838, 2.534906, 16.570572], [1.422043, 4.893401, 16.568963], [-1.425241, 6.605732, 17.664675], [-0.697453, 8.964608, 17.662716], [-3.557696, 5.968931, 18.6951], [1.436723, 3.611621, 18.693801], [2.865363, 5.321618, 19.762887], [-0.70368, 7.680732, 19.761331], [0.728545, 4.66802, 20.804092], [-2.845828, 7.0282, 20.803089], [2.870458, 3.230858, 0.542678], [-0.704559, 5.590088, 0.541843], [0.728725, 2.578571, 1.587178], [-2.841387, 4.938998, 1.582189], [-1.413088, 6.648312, 2.65311], [3.581486, 4.290197, 2.651702], [0.724354, 1.29373, 3.688075], [1.44976, 3.655747, 3.686985], [-1.398727, 5.363212, 4.775481], [-0.710444, 7.722801, 4.781063], [3.564922, 5.579466, 15.581518], [-1.41094, 7.935964, 15.582831], [0.697038, 3.811955, 14.430415], [-2.826342, 6.170831, 14.431835], [-1.412145, 7.931262, 13.271776], [-0.719432, 5.574638, 13.273176], [0.730661, 2.525555, 12.295924], [1.418703, 4.885773, 12.296961], [-1.429072, 6.598902, 11.189122], [-0.69663, 8.961212, 11.193176], [0.713782, 1.263808, 10.180859], [1.442885, 3.618659, 10.1812], [-1.394927, 5.333524, 9.061589], [-0.734557, 7.705835, 9.081204], [0.724747, 4.608161, 8.092241], [1.434352, 2.285359, 8.091395], [2.853626, 4.074326, 6.933957], [-0.699503, 6.418838, 6.9096], [1.428462, 2.329483, 5.77206], [-3.533632, 4.673138, 5.781245], [0.73408, 7.251214, 16.569891], [-2.858387, 4.893455, 16.569238], [2.854959, 6.60564, 17.664222], [-0.697318, 4.248178, 17.662833], [0.722821, 5.968575, 18.69492], [1.436582, 8.327738, 18.693605], [-1.415051, 5.32184, 19.762788], [-0.704146, 2.964523, 19.761261], [0.729082, 9.384992, 20.803885], [1.434436, 7.027197, 20.802474], [-1.410248, 3.231006, 0.543267], [-0.704513, 0.87466, 0.542211], [0.728623, 7.294443, 1.582892], [1.440493, 4.936001, 1.581585], [-1.411229, 1.930129, 2.655425], [-0.698872, 4.289035, 2.649334], [0.719628, 6.006223, 3.672919], [-2.832507, 3.656334, 3.676967], [2.891413, 5.361085, 4.779634], [-0.700847, 3.014389, 4.776368], [-0.71559, 5.579668, 15.582781], [-1.411451, 3.219986, 15.582362], [0.697089, 8.528899, 14.429159], [1.453548, 6.170088, 14.429731], [-1.410969, 3.213818, 13.271446], [3.560574, 5.576805, 13.270905], [0.731522, 7.243648, 12.295923], [-2.861247, 4.883888, 12.293536], [2.84611, 6.604564, 11.1769], [-0.700928, 4.242031, 11.190181], [0.7087, 5.966347, 10.187122], [-2.840046, 3.631285, 10.182112], [2.877271, 5.320997, 9.076644], [-0.707535, 2.973668, 9.073792], [-3.54901, 4.677509, 8.09092], [1.404988, 6.999121, 8.059288], [-1.432857, 4.073928, 6.912209], [-0.667001, 1.720473, 6.909789], [1.435528, 7.03958, 5.71189], [0.750143, 4.702341, 5.782999]]}, "relaxed_by_dft_angstrom": {"symbols": ["Co", "Co", "Co", "Co", "Co", "Co", "Co", "Co", "Co", "Co", "Co", "Co", "Co", "Co", "Co", "Co", "Co", "Co", "Co", "Co", "Co", "Co", "Co", "Co", "Co", "Co", "Co", "Co", "Co", "Co", "Co", "Co", "Co", "Co", "Co", "Co", "Co", "Co", "Co", "Co", "Co", "Co", "Co", "Co", "Co", "Co", "Co", "Co", "Co", "Co", "Co", "Co", "Co", "Co", "Co", "Co", "Co", "Co", "Co", "Co", "Co", "Co", "Co", "Co", "Co", "Co", "Co", "Co", "Co", "Co", "Co", "Co", "Co", "Co", "Co", "Mn", "Co", "Co", "Co", "Co"], "cell": [[4.280244, 4.716176, 0.0], [-4.280244, 4.716176, 0.0], [0.0, 0.786029, 21.322806]], "positions": [[0.753711, 2.693367, 16.613545], [1.396171, 5.041331, 16.605498], [-1.413593, 6.770294, 17.672307], [-0.717539, 9.124562, 17.675465], [-3.564053, 6.140985, 18.718304], [1.432943, 3.767751, 18.707313], [2.85639, 5.49643, 19.775652], [-0.712049, 7.838021, 19.76598], [0.715121, 4.844475, 20.809622], [-2.850372, 7.19465, 20.804745], [2.855069, 3.420038, 0.544776], [-0.708703, 5.761736, 0.53251], [0.713234, 2.776968, 1.591704], [-2.850758, 5.125324, 1.578045], [-1.420563, 6.843961, 2.63245], [3.564139, 4.48747, 2.633392], [0.719682, 1.487403, 3.683322], [1.427416, 3.840379, 3.670632], [-1.403337, 5.544194, 4.735305], [-0.735411, 7.911937, 4.721647], [3.549652, 5.799533, 15.560409], [-1.39085, 8.17087, 15.568012], [0.733071, 3.675536, 14.427872], [-2.86552, 6.050206, 14.431146], [-1.352742, 7.534006, 13.317998], [-0.74943, 5.197555, 13.291738], [0.76296, 2.22786, 12.284632], [1.417037, 4.58124, 12.297812], [-1.386261, 6.278621, 11.21035], [-0.70322, 8.629875, 11.221939], [0.776286, 0.8957, 10.17633], [1.418553, 3.260559, 10.162487], [-1.329916, 4.982488, 9.103583], [-0.771967, 7.339412, 9.10975], [0.750348, 4.141402, 8.004658], [1.448007, 1.840092, 8.027662], [2.862198, 4.150102, 6.893028], [-0.718135, 6.536394, 6.841583], [1.414607, 2.57308, 5.767027], [-3.514822, 4.929168, 5.768276], [0.748461, 7.406194, 16.61086], [-2.883421, 5.040247, 16.603573], [2.867264, 6.769826, 17.672891], [-0.717224, 4.409389, 17.676044], [0.715859, 6.141595, 18.718582], [1.432329, 8.483222, 18.705199], [-1.424, 5.495787, 19.775866], [-0.712491, 3.121284, 19.764908], [0.71555, 9.561495, 20.809203], [1.429687, 7.195128, 20.806022], [-1.424953, 3.418586, 0.545322], [-0.708597, 1.047068, 0.533295], [0.713932, 7.497406, 1.59081], [1.428629, 5.123696, 1.577135], [-1.42233, 2.121233, 2.64036], [-0.714543, 4.48058, 2.632167], [0.717302, 6.19686, 3.677664], [-2.851343, 3.835289, 3.66701], [2.868592, 5.55315, 4.770531], [-0.715957, 3.182947, 4.738799], [-0.734341, 5.798991, 15.55916], [-1.393831, 3.44836, 15.574104], [0.744906, 8.399805, 14.425807], [1.415937, 6.040387, 14.434396], [-1.351495, 2.815688, 13.320081], [3.526266, 5.19596, 13.293269], [0.768056, 6.947912, 12.298692], [-2.864757, 4.58857, 12.298143], [2.885101, 6.277196, 11.204119], [-0.721554, 3.91338, 11.22388], [0.760062, 5.57495, 10.213612], [-2.869036, 3.276753, 10.173894], [2.925685, 4.952632, 9.142919], [-0.705637, 2.623585, 9.136581], [-3.549963, 4.258073, 8.028233], [1.442446, 6.547961, 8.018227], [-1.416127, 4.132483, 6.881558], [-0.653708, 1.803951, 6.870158], [1.397493, 7.3294, 5.737371], [0.747426, 4.920284, 5.77607]]}}, {"cell": "(11-22) twin boundary with one Mn", "site": "in place of one Co, 0.1 Å from site 3, with like sites only 2.48 Å apart, 12 neighbours at 2.49–2.64 Å and the next at 3.32, +3.4 µB", "energy_from_the_grain_eV": -0.266, "dft_version": "0.2.0", "k_mesh": [5, 5, 2], "energy_eV": -409291.9748696158, "stress_GPa": [[0.1825, -0.236, -0.0109], [-0.236, -0.3179, 0.0959], [-0.0109, 0.0959, -0.8935]], "total_site_moment_bohr_magnetons": 153.93, "start_made_by": "relaxation in the learned potential PET-OMat", "start_angstrom": {"symbols": ["Co", "Co", "Co", "Co", "Co", "Co", "Co", "Co", "Co", "Co", "Co", "Co", "Co", "Co", "Co", "Co", "Co", "Co", "Co", "Co", "Co", "Co", "Co", "Co", "Co", "Co", "Co", "Co", "Co", "Co", "Co", "Co", "Co", "Co", "Co", "Co", "Co", "Co", "Co", "Co", "Co", "Co", "Co", "Co", "Co", "Co", "Co", "Co", "Co", "Co", "Co", "Co", "Co", "Co", "Co", "Co", "Co", "Co", "Co", "Co", "Co", "Co", "Co", "Mn", "Co", "Co", "Co", "Co", "Co", "Co", "Co", "Co", "Co", "Co", "Co", "Co", "Co", "Co", "Co", "Co"], "cell": [[4.280244, 4.716176, 0.0], [-4.280244, 4.716176, 0.0], [0.0, 0.786029, 21.322806]], "positions": [[0.742284, 2.530892, 16.57689], [1.423983, 4.878106, 16.588235], [-1.423872, 6.599866, 17.66909], [-0.697173, 8.957348, 17.672833], [-3.55808, 5.964063, 18.700111], [1.436418, 3.605723, 18.70008], [2.863742, 5.31714, 19.76736], [-0.705967, 7.674195, 19.767627], [0.725896, 4.660849, 20.80941], [-2.849083, 7.019134, 20.811005], [2.866262, 3.224233, 0.547984], [-0.708821, 5.582309, 0.548278], [0.723433, 2.57009, 1.590611], [-2.846019, 4.927989, 1.590292], [-1.418098, 6.638317, 2.658348], [3.575608, 4.280602, 2.657567], [0.715087, 1.284396, 3.689163], [1.442997, 3.643196, 3.688129], [-1.404755, 5.355098, 4.784011], [-0.717116, 7.713986, 4.783169], [3.597283, 5.568476, 15.589233], [-1.403071, 7.938592, 15.580629], [0.683067, 3.774256, 14.426301], [-2.812136, 6.168833, 14.425489], [-1.402637, 7.957837, 13.267111], [-0.726665, 5.584513, 13.260684], [0.743002, 2.543449, 12.280176], [1.425305, 4.889935, 12.2679], [-1.426015, 6.618291, 11.17588], [-0.693147, 8.974634, 11.171826], [0.713645, 1.280332, 10.165336], [1.446487, 3.637769, 10.163636], [-1.404, 5.354989, 9.058482], [-0.717119, 7.712586, 9.058398], [0.731824, 4.662403, 8.081126], [1.425809, 2.303703, 8.079147], [2.839757, 4.07345, 6.923925], [-0.681516, 6.43123, 6.922602], [1.426351, 2.311339, 5.769333], [-3.547881, 4.668515, 5.771088], [0.72703, 7.255368, 16.584932], [-2.852892, 4.8874, 16.574385], [2.853723, 6.595732, 17.656186], [-0.69475, 4.240452, 17.671695], [0.722624, 5.964295, 18.701557], [1.436892, 8.321364, 18.701542], [-1.416621, 5.316622, 19.767594], [-0.707051, 2.956667, 19.764432], [0.726137, 9.377775, 20.809536], [1.431208, 7.019884, 20.809986], [-1.413739, 3.223549, 0.547903], [-0.708672, 0.866617, 0.548051], [0.723393, 7.286156, 1.590479], [1.434231, 4.928279, 1.589711], [-1.418149, 1.92198, 2.65839], [-0.704623, 4.280543, 2.657686], [0.714955, 6.000482, 3.688736], [-2.837438, 3.643288, 3.688227], [2.875815, 5.354893, 4.783937], [-0.71712, 2.99805, 4.783031], [-0.729444, 5.564113, 15.585329], [-1.401259, 3.223299, 15.590837], [0.712509, 8.548477, 14.426103], [1.474319, 6.147975, 14.424429], [-1.401741, 3.244214, 13.25585], [3.598311, 5.588728, 13.256964], [0.728151, 7.267819, 12.271872], [-2.85215, 4.899597, 12.282258], [2.85178, 6.61402, 11.188778], [-0.690927, 4.258346, 11.172866], [0.714511, 5.99673, 10.162988], [-2.832976, 3.637182, 10.162216], [2.87588, 5.355635, 9.059135], [-0.718204, 2.994807, 9.061363], [-3.548304, 4.663864, 8.081558], [1.425309, 7.021316, 8.079118], [-1.440221, 4.07284, 6.924175], [-0.681497, 1.715294, 6.923045], [1.426772, 7.026986, 5.76894], [0.732208, 4.668986, 5.7707]]}, "relaxed_by_dft_angstrom": {"symbols": ["Co", "Co", "Co", "Co", "Co", "Co", "Co", "Co", "Co", "Co", "Co", "Co", "Co", "Co", "Co", "Co", "Co", "Co", "Co", "Co", "Co", "Co", "Co", "Co", "Co", "Co", "Co", "Co", "Co", "Co", "Co", "Co", "Co", "Co", "Co", "Co", "Co", "Co", "Co", "Co", "Co", "Co", "Co", "Co", "Co", "Co", "Co", "Co", "Co", "Co", "Co", "Co", "Co", "Co", "Co", "Co", "Co", "Co", "Co", "Co", "Co", "Co", "Co", "Mn", "Co", "Co", "Co", "Co", "Co", "Co", "Co", "Co", "Co", "Co", "Co", "Co", "Co", "Co", "Co", "Co"], "cell": [[4.280244, 4.716176, 0.0], [-4.280244, 4.716176, 0.0], [0.0, 0.786029, 21.322806]], "positions": [[0.740857, 2.521715, 16.600921], [1.436975, 4.848176, 16.618799], [-1.421097, 6.586984, 17.683953], [-0.689092, 8.934159, 17.697003], [-3.562783, 5.960194, 18.708948], [1.441134, 3.597674, 18.718504], [2.860163, 5.321303, 19.780044], [-0.706929, 7.663588, 19.780617], [0.722657, 4.660697, 20.817803], [-2.850213, 7.012564, 20.81843], [2.860597, 3.228544, 0.554189], [-0.709231, 5.586487, 0.557269], [0.718238, 2.577222, 1.593556], [-2.846744, 4.93286, 1.592669], [-1.426169, 6.644495, 2.659635], [3.575664, 4.28413, 2.65741], [0.707471, 1.299552, 3.689155], [1.441271, 3.658771, 3.689259], [-1.410522, 5.370501, 4.783313], [-0.720814, 7.729556, 4.782167], [3.636456, 5.532113, 15.601851], [-1.394942, 7.939228, 15.584354], [0.678797, 3.658575, 14.431004], [-2.786866, 6.119475, 14.427953], [-1.399181, 8.004162, 13.270257], [-0.724099, 5.594523, 13.248908], [0.744437, 2.560186, 12.258265], [1.434518, 4.885786, 12.235999], [-1.426987, 6.623866, 11.158736], [-0.687586, 8.969677, 11.147969], [0.705302, 1.292879, 10.158204], [1.44928, 3.64904, 10.1429], [-1.406374, 5.364199, 9.040101], [-0.724551, 7.717462, 9.040611], [0.727997, 4.664199, 8.073901], [1.421192, 2.298251, 8.072228], [2.831678, 4.09415, 6.916013], [-0.683705, 6.452301, 6.913233], [1.423407, 2.327749, 5.760836], [-3.553595, 4.684616, 5.766578], [0.711461, 7.264309, 16.610859], [-2.842315, 4.874299, 16.590309], [2.844457, 6.577624, 17.659075], [-0.69382, 4.216307, 17.687712], [0.714317, 5.960304, 18.7148], [1.444538, 8.30785, 18.71441], [-1.418418, 5.315477, 19.782825], [-0.70591, 2.945474, 19.773892], [0.719605, 9.378754, 20.81646], [1.430483, 7.015561, 20.818564], [-1.418451, 3.227022, 0.552405], [-0.70912, 0.868669, 0.556236], [0.718063, 7.295575, 1.593495], [1.433204, 4.933859, 1.591819], [-1.426436, 1.928611, 2.65916], [-0.705031, 4.283308, 2.657101], [0.70735, 6.016189, 3.688099], [-2.839102, 3.658402, 3.690102], [2.871267, 5.370244, 4.782207], [-0.720828, 3.013175, 4.7827], [-0.725666, 5.532533, 15.596181], [-1.403285, 3.203635, 15.595384], [0.768728, 8.5259, 14.428438], [1.483889, 6.065336, 14.426866], [-1.403439, 3.26566, 13.256635], [3.640223, 5.592756, 13.246916], [0.709113, 7.30075, 12.250003], [-2.844751, 4.909958, 12.264962], [2.839343, 6.613275, 11.188643], [-0.691275, 4.252202, 11.156257], [0.703028, 6.011, 10.150489], [-2.826321, 3.642781, 10.148029], [2.870515, 5.371719, 9.045847], [-0.719414, 2.998012, 9.048153], [-3.557798, 4.666545, 8.079368], [1.421017, 7.022578, 8.07186], [-1.447554, 4.092115, 6.91806], [-0.684567, 1.735113, 6.915093], [1.424047, 7.041211, 5.760128], [0.72529, 4.686589, 5.761932]]}}, {"cell": "(11-22) twin boundary with one Mn", "site": "in place of one Co, 0.0 Å from site 5, with like sites only 2.46 Å apart, 12 neighbours at 2.49–2.57 Å and the next at 3.40, +3.3 µB", "energy_from_the_grain_eV": -0.083, "dft_version": "0.2.0", "k_mesh": [5, 5, 2], "energy_eV": -409291.7941289348, "stress_GPa": [[0.3418, 0.0096, 0.0089], [0.0096, -0.5851, 0.0243], [0.0089, 0.0243, -0.768]], "total_site_moment_bohr_magnetons": 153.92, "start_made_by": "relaxation in the learned potential PET-OMat", "start_angstrom": {"symbols": ["Co", "Co", "Co", "Co", "Co", "Co", "Co", "Co", "Co", "Co", "Co", "Co", "Co", "Co", "Co", "Co", "Co", "Co", "Co", "Co", "Co", "Co", "Co", "Co", "Co", "Co", "Co", "Co", "Co", "Co", "Co", "Co", "Co", "Co", "Co", "Co", "Co", "Co", "Co", "Co", "Co", "Co", "Co", "Co", "Co", "Co", "Co", "Co", "Co", "Co", "Co", "Co", "Co", "Co", "Co", "Mn", "Co", "Co", "Co", "Co", "Co", "Co", "Co", "Co", "Co", "Co", "Co", "Co", "Co", "Co", "Co", "Co", "Co", "Co", "Co", "Co", "Co", "Co", "Co", "Co"], "cell": [[4.280244, 4.716176, 0.0], [-4.280244, 4.716176, 0.0], [0.0, 0.786029, 21.322806]], "positions": [[0.734212, 2.527399, 16.56549], [1.422328, 4.885548, 16.564197], [-1.425387, 6.596359, 17.659971], [-0.698032, 8.95541, 17.656812], [-3.557895, 5.956155, 18.689765], [1.434505, 3.60267, 18.691517], [2.864156, 5.309229, 19.759125], [-0.705412, 7.670108, 19.75556], [0.725489, 4.660819, 20.814457], [-2.844242, 7.016148, 20.794126], [2.875296, 3.221396, 0.540313], [-0.707004, 5.591295, 0.526754], [0.739932, 2.551421, 1.573991], [-2.85354, 4.927088, 1.573429], [-1.411151, 6.657391, 2.658265], [3.586563, 4.280508, 2.655858], [0.727605, 1.290941, 3.683428], [1.467076, 3.640936, 3.694444], [-1.410543, 5.37221, 4.809823], [-0.713088, 7.714553, 4.788987], [3.564321, 5.569702, 15.576314], [-1.409152, 7.926014, 15.578069], [0.698567, 3.816038, 14.425121], [-2.823919, 6.17413, 14.425086], [-1.410265, 7.951331, 13.267325], [-0.714249, 5.594345, 13.266943], [0.734357, 2.545022, 12.289711], [1.422851, 4.90278, 12.289944], [-1.428568, 6.619827, 11.182778], [-0.695157, 8.977393, 11.184489], [0.712532, 1.280369, 10.172906], [1.443799, 3.64003, 10.171092], [-1.403456, 5.354117, 9.066157], [-0.717739, 7.714578, 9.067072], [0.734251, 4.666935, 8.078847], [1.427131, 2.305772, 8.091946], [2.837793, 4.077736, 6.930003], [-0.679936, 6.436084, 6.932696], [1.422867, 2.31851, 5.78289], [-3.546775, 4.675392, 5.77921], [0.734116, 7.242918, 16.565523], [-2.857901, 4.885713, 16.563508], [2.855145, 6.595036, 17.659774], [-0.69849, 4.23852, 17.657779], [0.722052, 5.957071, 18.691383], [1.436021, 8.316315, 18.688567], [-1.414981, 5.309402, 19.756589], [-0.703173, 2.951745, 19.753903], [0.72812, 9.371584, 20.799086], [1.431357, 7.014793, 20.797137], [-1.414926, 3.206325, 0.523145], [-0.70348, 0.864802, 0.540192], [0.736436, 7.278322, 1.592078], [1.455548, 4.927268, 1.580437], [-1.413844, 1.89956, 2.655564], [-0.699836, 4.278463, 2.658663], [0.730529, 6.016492, 3.702864], [-2.848799, 3.641282, 3.704505], [2.882414, 5.355257, 4.791009], [-0.72028, 2.983892, 4.805026], [-0.715693, 5.569278, 15.577086], [-1.409196, 3.209685, 15.577919], [0.698709, 8.53233, 14.425192], [1.455976, 6.174111, 14.425058], [-1.410559, 3.235102, 13.267133], [3.566247, 5.594875, 13.266552], [0.733875, 7.26036, 12.289894], [-2.857784, 4.902752, 12.290755], [2.852048, 6.619598, 11.182985], [-0.695013, 4.261652, 11.18463], [0.71222, 5.995977, 10.171969], [-2.835087, 3.6393, 10.1743], [2.874952, 5.35414, 9.067962], [-0.715901, 2.998949, 9.066638], [-3.548621, 4.664305, 8.089173], [1.427036, 7.024246, 8.09435], [-1.439445, 4.076129, 6.933356], [-0.680438, 1.717103, 6.934143], [1.427339, 7.028325, 5.786484], [0.726218, 4.665621, 5.7578]]}, "relaxed_by_dft_angstrom": {"symbols": ["Co", "Co", "Co", "Co", "Co", "Co", "Co", "Co", "Co", "Co", "Co", "Co", "Co", "Co", "Co", "Co", "Co", "Co", "Co", "Co", "Co", "Co", "Co", "Co", "Co", "Co", "Co", "Co", "Co", "Co", "Co", "Co", "Co", "Co", "Co", "Co", "Co", "Co", "Co", "Co", "Co", "Co", "Co", "Co", "Co", "Co", "Co", "Co", "Co", "Co", "Co", "Co", "Co", "Co", "Co", "Mn", "Co", "Co", "Co", "Co", "Co", "Co", "Co", "Co", "Co", "Co", "Co", "Co", "Co", "Co", "Co", "Co", "Co", "Co", "Co", "Co", "Co", "Co", "Co", "Co"], "cell": [[4.280244, 4.716176, 0.0], [-4.280244, 4.716176, 0.0], [0.0, 0.786029, 21.322806]], "positions": [[0.732955, 2.494246, 16.560254], [1.421314, 4.854424, 16.557338], [-1.427191, 6.559799, 17.65406], [-0.696755, 8.923442, 17.650321], [-3.561608, 5.921478, 18.674257], [1.438326, 3.584161, 18.689159], [2.862411, 5.276805, 19.750998], [-0.700229, 7.649012, 19.752412], [0.724149, 4.643444, 20.811409], [-2.845125, 7.007006, 20.775682], [2.879502, 3.201544, 0.535167], [-0.704149, 5.590366, 0.507498], [0.749463, 2.518092, 1.544635], [-2.855487, 4.937505, 1.570019], [-1.404335, 6.705799, 2.677689], [3.605715, 4.295356, 2.65045], [0.729503, 1.346863, 3.689417], [1.493498, 3.670472, 3.706932], [-1.421497, 5.445664, 4.839966], [-0.711886, 7.776834, 4.806601], [3.563965, 5.530789, 15.577746], [-1.411722, 7.886135, 15.577611], [0.692801, 3.790166, 14.424697], [-2.824084, 6.150585, 14.426113], [-1.413245, 7.966689, 13.266518], [-0.715937, 5.610403, 13.264314], [0.734186, 2.543698, 12.292856], [1.418425, 4.900656, 12.294834], [-1.436124, 6.615528, 11.186238], [-0.694778, 8.970986, 11.190771], [0.704904, 1.285184, 10.17725], [1.444765, 3.650062, 10.170251], [-1.402654, 5.35602, 9.070973], [-0.718942, 7.720729, 9.069924], [0.73013, 4.650372, 8.072936], [1.432785, 2.288774, 8.106624], [2.827243, 4.129425, 6.931596], [-0.679885, 6.486163, 6.939665], [1.422779, 2.376786, 5.792612], [-3.548324, 4.735503, 5.781071], [0.731274, 7.210713, 16.559068], [-2.857824, 4.851917, 16.554128], [2.849112, 6.557652, 17.651377], [-0.697875, 4.205276, 17.648252], [0.718926, 5.922544, 18.68111], [1.438308, 8.297202, 18.68404], [-1.416841, 5.279261, 19.74642], [-0.696981, 2.932996, 19.746739], [0.7334, 9.353845, 20.789805], [1.440209, 7.004096, 20.783433], [-1.414658, 3.160807, 0.494182], [-0.695375, 0.841697, 0.525409], [0.742831, 7.265354, 1.575696], [1.479707, 4.938623, 1.569711], [-1.416616, 1.882219, 2.635355], [-0.679567, 4.287923, 2.670221], [0.733852, 6.090681, 3.727904], [-2.863367, 3.671295, 3.715447], [2.879061, 5.406568, 4.791062], [-0.726101, 3.017596, 4.840702], [-0.717256, 5.531611, 15.577813], [-1.410422, 3.167818, 15.57588], [0.693518, 8.505615, 14.424702], [1.456611, 6.148517, 14.426485], [-1.413875, 3.249795, 13.265026], [3.564714, 5.611485, 13.264664], [0.733422, 7.257993, 12.293674], [-2.862639, 4.900932, 12.297465], [2.844672, 6.613881, 11.185824], [-0.693642, 4.25448, 11.191673], [0.703321, 6.000462, 10.175709], [-2.83262, 3.649457, 10.178547], [2.873101, 5.356005, 9.070586], [-0.715858, 3.003557, 9.069659], [-3.554919, 4.651063, 8.097312], [1.432396, 7.009113, 8.116601], [-1.448485, 4.120979, 6.946914], [-0.676011, 1.759889, 6.942956], [1.416601, 7.089215, 5.811601], [0.714062, 4.725188, 5.743002]]}}, {"cell": "clean (10-13) twin boundary", "dft_version": "0.2.0", "k_mesh": [5, 4, 2], "energy_eV": -492624.10364061885, "stress_GPa": [[1.2645, -0.041, 0.0491], [-0.041, -0.2056, 0.6245], [0.0491, 0.6245, -1.3736]], "total_site_moment_bohr_magnetons": 182.85, "start_made_by": "relaxation in the learned potential PET-OMat", "start_angstrom": {"symbols": ["Co", "Co", "Co", "Co", "Co", "Co", "Co", "Co", "Co", "Co", "Co", "Co", "Co", "Co", "Co", "Co", "Co", "Co", "Co", "Co", "Co", "Co", "Co", "Co", "Co", "Co", "Co", "Co", "Co", "Co", "Co", "Co", "Co", "Co", "Co", "Co", "Co", "Co", "Co", "Co", "Co", "Co", "Co", "Co", "Co", "Co", "Co", "Co", "Co", "Co", "Co", "Co", "Co", "Co", "Co", "Co", "Co", "Co", "Co", "Co", "Co", "Co", "Co", "Co", "Co", "Co", "Co", "Co", "Co", "Co", "Co", "Co", "Co", "Co", "Co", "Co", "Co", "Co", "Co", "Co", "Co", "Co", "Co", "Co", "Co", "Co", "Co", "Co", "Co", "Co", "Co", "Co", "Co", "Co", "Co", "Co"], "cell": [[7.4136, -0.0, -0.0], [-1.2356, 7.573413, -0.0], [-1.215007, 3.408036, 18.323157]], "positions": [[-0.071308, 6.622977, 14.481164], [2.400143, 10.134631, 14.23582], [1.165683, 8.470798, 15.61734], [-0.070311, 4.372035, 15.399248], [2.402095, 10.296046, 16.721732], [1.16606, 6.199172, 16.549107], [-0.068477, 4.54036, 17.865821], [-0.068237, 8.03134, 17.679883], [2.383431, 2.960263, 0.669732], [2.383671, 6.451243, 0.483794], [1.149134, 4.792431, 1.800508], [-0.086902, 0.695556, 1.627882], [2.385504, 6.619567, 2.950367], [1.149511, 2.520805, 2.732275], [-0.084949, 0.856972, 4.113794], [2.386501, 4.368625, 3.86845], [3.635179, 8.303129, 13.210129], [1.162331, 4.779273, 13.293184], [-0.075213, 2.949952, 12.064503], [-0.074289, 6.498415, 12.054003], [1.15883, 4.775444, 10.830948], [1.159183, 8.288173, 10.879035], [2.392717, 6.615387, 9.615849], [1.15929, 2.550564, 9.904503], [1.155904, 8.441039, 8.445111], [-0.077523, 4.376215, 8.733765], [1.156011, 2.70343, 7.470579], [1.156364, 6.216159, 7.518666], [2.389483, 4.493188, 6.295611], [2.390407, 8.041651, 6.285111], [1.152863, 6.21233, 5.05643], [1.151215, 2.688474, 5.139485], [2.399892, 6.622977, 14.481164], [4.871343, 10.134631, 14.23582], [3.636883, 8.470798, 15.61734], [2.400889, 4.372035, 15.399248], [4.873295, 10.296046, 16.721732], [3.63726, 6.199172, 16.549107], [2.402723, 4.54036, 17.865821], [2.402963, 8.03134, 17.679883], [4.854631, 2.960263, 0.669732], [4.854871, 6.451243, 0.483794], [3.620334, 4.792431, 1.800508], [2.384298, 0.695556, 1.627882], [4.856704, 6.619567, 2.950367], [3.620711, 2.520805, 2.732275], [2.386251, 0.856972, 4.113794], [4.857701, 4.368625, 3.86845], [-1.307221, 8.303129, 13.210129], [3.633531, 4.779273, 13.293184], [2.395987, 2.949952, 12.064503], [2.396911, 6.498415, 12.054003], [3.63003, 4.775444, 10.830948], [3.630383, 8.288173, 10.879035], [4.863917, 6.615387, 9.615849], [3.63049, 2.550564, 9.904503], [3.627104, 8.441039, 8.445111], [2.393677, 4.376215, 8.733765], [3.627211, 2.70343, 7.470579], [3.627564, 6.216159, 7.518666], [4.860683, 4.493188, 6.295611], [4.861607, 8.041651, 6.285111], [3.624063, 6.21233, 5.05643], [3.622415, 2.688474, 5.139485], [4.871092, 6.622977, 14.481164], [-0.071057, 10.134631, 14.23582], [-1.305517, 8.470798, 15.61734], [4.872089, 4.372035, 15.399248], [-0.069105, 10.296046, 16.721732], [-1.30514, 6.199172, 16.549107], [4.873923, 4.54036, 17.865821], [4.874163, 8.03134, 17.679883], [-0.087769, 2.960263, 0.669732], [-0.087529, 6.451243, 0.483794], [6.091534, 4.792431, 1.800508], [4.855498, 0.695556, 1.627882], [-0.085696, 6.619567, 2.950367], [6.091911, 2.520805, 2.732275], [4.857451, 0.856972, 4.113794], [-0.084699, 4.368625, 3.86845], [1.163979, 8.303129, 13.210129], [6.104731, 4.779273, 13.293184], [4.867187, 2.949952, 12.064503], [4.868111, 6.498415, 12.054003], [6.10123, 4.775444, 10.830948], [-1.312017, 8.288173, 10.879035], [-0.078483, 6.615387, 9.615849], [6.10169, 2.550564, 9.904503], [-1.315296, 8.441039, 8.445111], [4.864877, 4.376215, 8.733765], [6.098411, 2.70343, 7.470579], [6.098764, 6.216159, 7.518666], [-0.081717, 4.493188, 6.295611], [-0.080793, 8.041651, 6.285111], [6.095263, 6.21233, 5.05643], [6.093615, 2.688474, 5.139485]]}, "relaxed_by_dft_angstrom": {"symbols": ["Co", "Co", "Co", "Co", "Co", "Co", "Co", "Co", "Co", "Co", "Co", "Co", "Co", "Co", "Co", "Co", "Co", "Co", "Co", "Co", "Co", "Co", "Co", "Co", "Co", "Co", "Co", "Co", "Co", "Co", "Co", "Co", "Co", "Co", "Co", "Co", "Co", "Co", "Co", "Co", "Co", "Co", "Co", "Co", "Co", "Co", "Co", "Co", "Co", "Co", "Co", "Co", "Co", "Co", "Co", "Co", "Co", "Co", "Co", "Co", "Co", "Co", "Co", "Co", "Co", "Co", "Co", "Co", "Co", "Co", "Co", "Co", "Co", "Co", "Co", "Co", "Co", "Co", "Co", "Co", "Co", "Co", "Co", "Co", "Co", "Co", "Co", "Co", "Co", "Co", "Co", "Co", "Co", "Co", "Co", "Co"], "cell": [[7.4136, 0.0, 0.0], [-1.2356, 7.573413, 0.0], [-1.215007, 3.408036, 18.323157]], "positions": [[-0.06932, 6.64885, 14.47396], [2.400984, 10.188951, 14.239893], [1.166637, 8.493924, 15.610114], [-0.069882, 4.396785, 15.414468], [2.402877, 10.306472, 16.720107], [1.166482, 6.215333, 16.553379], [-0.067511, 4.54457, 17.866509], [-0.068581, 8.035026, 17.674411], [2.383775, 2.956576, 0.675203], [2.382705, 6.447033, 0.483105], [1.148712, 4.776269, 1.796236], [-0.087683, 0.68513, 1.629508], [2.385076, 6.594818, 2.935146], [1.148557, 2.497679, 2.739501], [-0.08579, 0.802652, 4.109722], [2.384514, 4.342753, 3.875654], [3.637808, 8.35349, 13.205769], [1.164238, 4.825351, 13.292336], [-0.073833, 2.960245, 12.063854], [-0.073758, 6.544958, 12.053278], [1.159217, 4.806254, 10.841246], [1.15712, 8.32475, 10.874947], [2.392562, 6.612077, 9.636264], [1.158405, 2.586865, 9.895426], [1.156789, 8.404738, 8.454189], [-0.077368, 4.379525, 8.713351], [1.158074, 2.666853, 7.474667], [1.155977, 6.185349, 7.508368], [2.388952, 4.446644, 6.296336], [2.389027, 8.031358, 6.285761], [1.150956, 6.166251, 5.057279], [1.148586, 2.638112, 5.143846], [2.40188, 6.64885, 14.47396], [4.872184, 10.188951, 14.239893], [3.637837, 8.493924, 15.610114], [2.401318, 4.396785, 15.414468], [4.874077, 10.306472, 16.720107], [3.637682, 6.215333, 16.553379], [2.403689, 4.54457, 17.866509], [2.402619, 8.035026, 17.674411], [4.854975, 2.956576, 0.675203], [4.853905, 6.447033, 0.483105], [3.619912, 4.776269, 1.796236], [2.383517, 0.68513, 1.629508], [4.856276, 6.594818, 2.935146], [3.619757, 2.497679, 2.739501], [2.38541, 0.802652, 4.109722], [4.855714, 4.342753, 3.875654], [-1.304592, 8.35349, 13.205769], [3.635438, 4.825351, 13.292336], [2.397367, 2.960245, 12.063854], [2.397442, 6.544958, 12.053278], [3.630417, 4.806254, 10.841246], [3.62832, 8.32475, 10.874947], [4.863762, 6.612077, 9.636264], [3.629605, 2.586865, 9.895426], [3.627989, 8.404738, 8.454189], [2.393832, 4.379525, 8.713351], [3.629274, 2.666853, 7.474667], [3.627177, 6.185349, 7.508368], [4.860152, 4.446644, 6.296336], [4.860227, 8.031358, 6.285761], [3.622156, 6.166251, 5.057279], [3.619786, 2.638112, 5.143846], [4.87308, 6.64885, 14.47396], [-0.070216, 10.188951, 14.239893], [-1.304563, 8.493924, 15.610114], [4.872518, 4.396785, 15.414468], [-0.068323, 10.306472, 16.720107], [-1.304718, 6.215333, 16.553379], [4.874889, 4.54457, 17.866509], [4.873819, 8.035026, 17.674411], [-0.087425, 2.956576, 0.675203], [-0.088495, 6.447033, 0.483105], [6.091112, 4.776269, 1.796236], [4.854717, 0.68513, 1.629508], [-0.086124, 6.594818, 2.935146], [6.090957, 2.497679, 2.739501], [4.85661, 0.802652, 4.109722], [-0.086686, 4.342753, 3.875654], [1.166608, 8.35349, 13.205769], [6.106638, 4.825351, 13.292336], [4.868567, 2.960245, 12.063854], [4.868642, 6.544958, 12.053278], [6.101617, 4.806254, 10.841246], [-1.31408, 8.32475, 10.874947], [-0.078638, 6.612077, 9.636264], [6.100805, 2.586865, 9.895426], [-1.314411, 8.404738, 8.454189], [4.865032, 4.379525, 8.713351], [6.100474, 2.666853, 7.474667], [6.098377, 6.185349, 7.508368], [-0.082248, 4.446644, 6.296336], [-0.082173, 8.031358, 6.285761], [6.093356, 6.166251, 5.057279], [6.090986, 2.638112, 5.143846]]}}, {"cell": "(10-13) twin boundary with one Mn", "site": "in place of one Co, 0.0 Å from site 4, with like sites only 2.47 Å apart, 12 neighbours at 2.52–2.59 Å and the next at 3.47, +3.4 µB", "energy_from_the_grain_eV": -0.335, "dft_version": "0.2.0", "k_mesh": [5, 4, 2], "energy_eV": -491396.5990699992, "stress_GPa": [[0.5989, -0.0427, -0.0135], [-0.0427, -0.6635, 0.6962], [-0.0135, 0.6962, -2.5593]], "total_site_moment_bohr_magnetons": 184.07, "start_made_by": "relaxation in the learned potential PET-OMat", "start_angstrom": {"symbols": ["Co", "Co", "Co", "Co", "Co", "Co", "Co", "Co", "Co", "Co", "Co", "Co", "Co", "Co", "Co", "Co", "Co", "Co", "Co", "Co", "Co", "Co", "Co", "Co", "Co", "Co", "Co", "Co", "Co", "Mn", "Co", "Co", "Co", "Co", "Co", "Co", "Co", "Co", "Co", "Co", "Co", "Co", "Co", "Co", "Co", "Co", "Co", "Co", "Co", "Co", "Co", "Co", "Co", "Co", "Co", "Co", "Co", "Co", "Co", "Co", "Co", "Co", "Co", "Co", "Co", "Co", "Co", "Co", "Co", "Co", "Co", "Co", "Co", "Co", "Co", "Co", "Co", "Co", "Co", "Co", "Co", "Co", "Co", "Co", "Co", "Co", "Co", "Co", "Co", "Co", "Co", "Co", "Co", "Co", "Co", "Co"], "cell": [[7.4136, 0.0, 0.0], [-1.2356, 7.573413, 0.0], [-1.215007, 3.408036, 18.323157]], "positions": [[-0.065116, 6.653754, 14.48037], [2.404626, 10.193377, 14.247053], [1.168935, 8.499092, 15.616209], [-0.067052, 4.401375, 15.419716], [2.404527, 10.311599, 16.724389], [1.16939, 6.220243, 16.556868], [-0.066093, 4.549251, 17.868442], [-0.066674, 8.039793, 17.677311], [2.383793, 2.962212, 0.675803], [2.383209, 6.451942, 0.486693], [1.147739, 4.781601, 1.797385], [-0.086323, 0.689677, 1.629942], [2.385012, 6.598869, 2.942696], [1.146427, 2.503574, 2.739639], [-0.086148, 0.799944, 4.10996], [2.378952, 4.347997, 3.873016], [3.644174, 8.357827, 13.21569], [1.166945, 4.82991, 13.299811], [-0.072002, 2.964486, 12.071973], [-0.072384, 6.548143, 12.062439], [1.160324, 4.810629, 10.850053], [1.153365, 8.32861, 10.888827], [2.392077, 6.615998, 9.638988], [1.155836, 2.59081, 9.903973], [1.15201, 8.419054, 8.489131], [-0.074641, 4.37895, 8.716424], [1.168398, 2.65817, 7.475536], [1.144126, 6.176424, 7.527514], [2.384782, 4.465498, 6.30132], [2.388777, 8.056188, 6.289157], [1.138131, 6.156384, 5.048276], [1.15251, 2.628493, 5.151566], [2.406222, 6.653557, 14.479898], [4.875745, 10.193426, 14.245884], [3.640112, 8.498863, 15.616088], [2.404045, 4.401492, 15.419383], [4.875979, 10.311184, 16.72322], [3.640867, 6.219923, 16.557158], [2.405238, 4.550357, 17.867927], [2.40447, 8.039753, 17.677389], [4.856301, 2.962664, 0.675697], [4.855643, 6.451205, 0.48355], [3.619303, 4.782747, 1.796244], [2.383483, 0.688862, 1.626945], [4.857511, 6.599438, 2.930481], [3.620732, 2.502658, 2.734937], [2.379127, 0.81552, 4.085295], [4.857048, 4.352819, 3.875905], [-1.298094, 8.357886, 13.212471], [3.637945, 4.829886, 13.299976], [2.398486, 2.965444, 12.072543], [2.398534, 6.548616, 12.05966], [3.631379, 4.812514, 10.850914], [3.623797, 8.328274, 10.889511], [4.864462, 6.616471, 9.650094], [3.62983, 2.591449, 9.90792], [3.634209, 8.41986, 8.488142], [2.391802, 4.383348, 8.725063], [3.631158, 2.702223, 7.496546], [3.63774, 6.175964, 7.528096], [4.864936, 4.446617, 6.301111], [4.887213, 8.022082, 6.291269], [3.632106, 6.15615, 5.048181], [3.613829, 2.678276, 5.1263], [4.877614, 6.654036, 14.480752], [-0.066662, 10.193604, 14.246344], [-1.302068, 8.499136, 15.614923], [4.875443, 4.401627, 15.419172], [-0.066212, 10.311327, 16.724384], [-1.301448, 6.22031, 16.557004], [4.87727, 4.549427, 17.868212], [4.876049, 8.039476, 17.676811], [-0.086565, 2.961344, 0.676228], [-0.088135, 6.450968, 0.483946], [6.091316, 4.778877, 1.797915], [4.855555, 0.688898, 1.625754], [-0.088035, 6.595942, 2.931994], [6.093407, 2.500015, 2.7383], [4.860234, 0.815813, 4.08528], [-0.087462, 4.342533, 3.882363], [1.173231, 8.357561, 13.215985], [6.109598, 4.829504, 13.299917], [4.870438, 2.965798, 12.072664], [4.871041, 6.548073, 12.062884], [6.103159, 4.808821, 10.848977], [-1.316606, 8.328553, 10.88362], [-0.080491, 6.612278, 9.649302], [6.102429, 2.587556, 9.906195], [-1.312248, 8.401274, 8.462911], [4.869089, 4.388306, 8.722363], [6.098, 2.658972, 7.479352], [6.09961, 6.179906, 7.518482], [-0.084122, 4.440479, 6.300661], [-0.10998, 8.022152, 6.29015], [6.093587, 6.1613, 5.057363], [6.078918, 2.627707, 5.150102]]}, "relaxed_by_dft_angstrom": {"symbols": ["Co", "Co", "Co", "Co", "Co", "Co", "Co", "Co", "Co", "Co", "Co", "Co", "Co", "Co", "Co", "Co", "Co", "Co", "Co", "Co", "Co", "Co", "Co", "Co", "Co", "Co", "Co", "Co", "Co", "Mn", "Co", "Co", "Co", "Co", "Co", "Co", "Co", "Co", "Co", "Co", "Co", "Co", "Co", "Co", "Co", "Co", "Co", "Co", "Co", "Co", "Co", "Co", "Co", "Co", "Co", "Co", "Co", "Co", "Co", "Co", "Co", "Co", "Co", "Co", "Co", "Co", "Co", "Co", "Co", "Co", "Co", "Co", "Co", "Co", "Co", "Co", "Co", "Co", "Co", "Co", "Co", "Co", "Co", "Co", "Co", "Co", "Co", "Co", "Co", "Co", "Co", "Co", "Co", "Co", "Co", "Co"], "cell": [[7.4136, 0.0, 0.0], [-1.2356, 7.573413, 0.0], [-1.215007, 3.408036, 18.323157]], "positions": [[-0.065338, 6.648001, 14.481273], [2.405091, 10.188075, 14.255709], [1.168631, 8.499788, 15.611069], [-0.067077, 4.398475, 15.424397], [2.404192, 10.312924, 16.718336], [1.16853, 6.215303, 16.563364], [-0.067639, 4.551493, 17.859513], [-0.067126, 8.036677, 17.67878], [2.382366, 2.967921, 0.664849], [2.382749, 6.447808, 0.488097], [1.147817, 4.787537, 1.785556], [-0.087649, 0.68937, 1.632759], [2.38471, 6.609898, 2.928389], [1.143417, 2.50435, 2.737583], [-0.087549, 0.804665, 4.08605], [2.378713, 4.341385, 3.865017], [3.643804, 8.347587, 13.229903], [1.167778, 4.818714, 13.295528], [-0.070901, 2.954382, 12.077081], [-0.073228, 6.538429, 12.071163], [1.161847, 4.801177, 10.860301], [1.148382, 8.322735, 10.89864], [2.393652, 6.624669, 9.648926], [1.152712, 2.58866, 9.901718], [1.160352, 8.437257, 8.525759], [-0.07531, 4.382743, 8.717563], [1.174859, 2.666578, 7.477569], [1.135521, 6.174132, 7.529466], [2.379424, 4.496318, 6.299671], [2.392535, 8.028237, 6.291312], [1.128749, 6.153719, 5.043415], [1.149072, 2.639293, 5.143411], [2.405946, 6.646602, 14.480468], [4.877244, 10.187997, 14.251871], [3.639469, 8.499455, 15.611537], [2.403097, 4.397664, 15.424984], [4.876122, 10.312328, 16.714928], [3.640223, 6.214372, 16.563145], [2.404752, 4.555427, 17.856242], [2.404226, 8.035727, 17.679246], [4.85597, 2.96733, 0.664381], [4.855564, 6.448731, 0.483126], [3.618125, 4.78785, 1.787699], [2.381179, 0.684988, 1.625518], [4.861306, 6.601309, 2.915243], [3.621849, 2.501603, 2.736282], [2.377251, 0.83188, 4.053129], [4.857268, 4.353629, 3.873134], [-1.297574, 8.349094, 13.220739], [3.639193, 4.818565, 13.296528], [2.399329, 2.956613, 12.078621], [2.398466, 6.536717, 12.065342], [3.630457, 4.804816, 10.86045], [3.626118, 8.322898, 10.900569], [4.866354, 6.616332, 9.660265], [3.628846, 2.594017, 9.913167], [3.63321, 8.438464, 8.526158], [2.393254, 4.381045, 8.729599], [3.630596, 2.711029, 7.502777], [3.647655, 6.168369, 7.530214], [4.879047, 4.452235, 6.298636], [4.907603, 8.046278, 6.291321], [3.639385, 6.146784, 5.04304], [3.605077, 2.693152, 5.120218], [4.877521, 6.647697, 14.481201], [-0.067362, 10.188119, 14.252304], [-1.302302, 8.498015, 15.610322], [4.874734, 4.397839, 15.425056], [-0.065933, 10.312247, 16.718169], [-1.302413, 6.216089, 16.561701], [4.877783, 4.551266, 17.859611], [4.875807, 8.03663, 17.677868], [-0.086932, 2.966498, 0.662873], [-0.088794, 6.45161, 0.479454], [6.091904, 4.784005, 1.784232], [4.856603, 0.684134, 1.624496], [-0.09254, 6.596346, 2.915602], [6.094814, 2.502424, 2.738265], [4.857904, 0.831197, 4.051119], [-0.090108, 4.345865, 3.87861], [1.175632, 8.348423, 13.22858], [6.110762, 4.818258, 13.296727], [4.872508, 2.955633, 12.079185], [4.871777, 6.537164, 12.070769], [6.102889, 4.801062, 10.861845], [-1.318697, 8.32138, 10.886016], [-0.081193, 6.609915, 9.660578], [6.100783, 2.587076, 9.902349], [-1.307386, 8.405079, 8.482501], [4.869508, 4.391033, 8.72259], [6.104642, 2.658354, 7.48287], [6.10124, 6.191137, 7.514306], [-0.091918, 4.439292, 6.297183], [-0.127814, 8.051068, 6.290268], [6.09334, 6.174885, 5.061265], [6.078293, 2.62963, 5.141623]]}}, {"cell": "(10-13) twin boundary with one Mn", "site": "in place of one Co, 0.1 Å from site 1, with like sites only 2.33 Å apart, 11 neighbours at 2.39–2.56 Å and the next at 3.33, +3.3 µB", "energy_from_the_grain_eV": -0.199, "dft_version": "0.2.0", "k_mesh": [5, 4, 2], "energy_eV": -491396.4722668516, "stress_GPa": [[0.9492, -0.0579, -0.0024], [-0.0579, -1.1297, 0.6812], [-0.0024, 0.6812, -2.1063]], "total_site_moment_bohr_magnetons": 183.96, "start_made_by": "relaxation in the learned potential PET-OMat", "start_angstrom": {"symbols": ["Co", "Co", "Co", "Co", "Co", "Co", "Co", "Co", "Co", "Co", "Co", "Co", "Co", "Co", "Co", "Co", "Co", "Co", "Co", "Co", "Co", "Co", "Co", "Co", "Co", "Co", "Co", "Co", "Co", "Co", "Co", "Co", "Co", "Co", "Co", "Co", "Co", "Co", "Co", "Co", "Co", "Co", "Co", "Co", "Co", "Co", "Co", "Co", "Co", "Co", "Co", "Co", "Co", "Co", "Co", "Co", "Co", "Co", "Co", "Co", "Co", "Co", "Co", "Mn", "Co", "Co", "Co", "Co", "Co", "Co", "Co", "Co", "Co", "Co", "Co", "Co", "Co", "Co", "Co", "Co", "Co", "Co", "Co", "Co", "Co", "Co", "Co", "Co", "Co", "Co", "Co", "Co", "Co", "Co", "Co", "Co"], "cell": [[7.4136, 0.0, 0.0], [-1.2356, 7.573413, 0.0], [-1.215007, 3.408036, 18.323157]], "positions": [[-0.06588, 6.655687, 14.478595], [2.403989, 10.194601, 14.245516], [1.168711, 8.499695, 15.614167], [-0.067655, 4.402387, 15.418497], [2.404658, 10.311658, 16.722791], [1.168979, 6.220279, 16.555748], [-0.066384, 4.549523, 17.867464], [-0.067161, 8.039275, 17.675369], [2.384148, 2.960461, 0.674445], [2.384403, 6.450031, 0.482822], [1.147994, 4.780368, 1.793985], [-0.087288, 0.691684, 1.629003], [2.38345, 6.595675, 2.934036], [1.156572, 2.501093, 2.744904], [-0.086887, 0.801435, 4.104525], [2.37845, 4.357009, 3.868405], [3.643131, 8.359232, 13.213278], [1.166076, 4.831851, 13.298947], [-0.072574, 2.965149, 12.067851], [-0.072612, 6.551211, 12.059009], [1.158086, 4.811448, 10.849276], [1.151917, 8.329539, 10.882783], [2.393029, 6.6215, 9.648252], [1.158836, 2.591905, 9.896888], [1.158429, 8.404119, 8.458972], [-0.077413, 4.374972, 8.713235], [1.176193, 2.668855, 7.464824], [1.151221, 6.183174, 7.519225], [2.376471, 4.462077, 6.320889], [2.390955, 7.98369, 6.317127], [1.150234, 6.162571, 5.060134], [1.107572, 2.646685, 5.13762], [2.405386, 6.65521, 14.479642], [4.875718, 10.194603, 14.24497], [3.639745, 8.499497, 15.614787], [2.403321, 4.402028, 15.418396], [4.875644, 10.311123, 16.722873], [3.640366, 6.219963, 16.555976], [2.405175, 4.548751, 17.86697], [2.404366, 8.039684, 17.676241], [4.855597, 2.959886, 0.674229], [4.854597, 6.450935, 0.484038], [3.620064, 4.775076, 1.801104], [2.385264, 0.688004, 1.626521], [4.856467, 6.596622, 2.935104], [3.620509, 2.501176, 2.729598], [2.369651, 0.783331, 4.096897], [4.860716, 4.358464, 3.868662], [-1.299337, 8.359894, 13.209134], [3.63807, 4.831804, 13.300401], [2.396544, 2.967821, 12.073305], [2.398092, 6.550821, 12.061507], [3.63228, 4.816419, 10.854206], [3.627962, 8.331349, 10.886336], [4.865026, 6.622918, 9.645735], [3.630055, 2.592831, 9.923268], [3.628613, 8.40432, 8.459582], [2.390552, 4.39402, 8.733167], [3.632085, 2.689531, 7.557313], [3.631481, 6.182169, 7.521858], [4.874433, 4.461905, 6.319322], [4.848862, 8.040654, 6.279772], [3.622163, 6.143917, 5.060367], [3.615782, 2.601827, 5.187382], [4.877133, 6.655522, 14.479499], [-0.067768, 10.19455, 14.244818], [-1.302541, 8.499726, 15.612916], [4.87533, 4.402401, 15.418655], [-0.066986, 10.311218, 16.722962], [-1.302063, 6.220589, 16.557076], [4.876854, 4.5489, 17.867844], [4.875718, 8.039212, 17.675514], [-0.086691, 2.960845, 0.679931], [-0.088291, 6.451904, 0.483913], [6.091082, 4.779109, 1.793115], [4.854921, 0.686911, 1.627461], [-0.085274, 6.599145, 2.933537], [6.083024, 2.50036, 2.745558], [4.870086, 0.776707, 4.100223], [-0.089119, 4.358415, 3.868791], [1.172081, 8.359638, 13.211524], [6.109741, 4.831823, 13.298898], [4.871891, 2.96809, 12.073741], [4.871814, 6.551276, 12.060779], [6.104679, 4.811445, 10.849243], [-1.314204, 8.331304, 10.87747], [-0.080108, 6.613346, 9.641158], [6.100747, 2.590669, 9.897454], [-1.31279, 8.415189, 8.454922], [4.873154, 4.393909, 8.732156], [6.087723, 2.666922, 7.464881], [6.099834, 6.197001, 7.511476], [-0.084269, 4.454616, 6.298247], [-0.072022, 8.045483, 6.279773], [6.09387, 6.174508, 5.062065], [6.122283, 2.644852, 5.137435]]}, "relaxed_by_dft_angstrom": {"symbols": ["Co", "Co", "Co", "Co", "Co", "Co", "Co", "Co", "Co", "Co", "Co", "Co", "Co", "Co", "Co", "Co", "Co", "Co", "Co", "Co", "Co", "Co", "Co", "Co", "Co", "Co", "Co", "Co", "Co", "Co", "Co", "Co", "Co", "Co", "Co", "Co", "Co", "Co", "Co", "Co", "Co", "Co", "Co", "Co", "Co", "Co", "Co", "Co", "Co", "Co", "Co", "Co", "Co", "Co", "Co", "Co", "Co", "Co", "Co", "Co", "Co", "Co", "Co", "Mn", "Co", "Co", "Co", "Co", "Co", "Co", "Co", "Co", "Co", "Co", "Co", "Co", "Co", "Co", "Co", "Co", "Co", "Co", "Co", "Co", "Co", "Co", "Co", "Co", "Co", "Co", "Co", "Co", "Co", "Co", "Co", "Co"], "cell": [[7.4136, 0.0, 0.0], [-1.2356, 7.573413, 0.0], [-1.215007, 3.408036, 18.323157]], "positions": [[-0.067282, 6.648684, 14.478839], [2.403855, 10.189761, 14.244082], [1.168137, 8.494539, 15.613534], [-0.068205, 4.400602, 15.420559], [2.404886, 10.308228, 16.722545], [1.16864, 6.219703, 16.553386], [-0.06646, 4.549578, 17.866315], [-0.069373, 8.04437, 17.669499], [2.380646, 2.960375, 0.670801], [2.381765, 6.455318, 0.474264], [1.147458, 4.779267, 1.792867], [-0.088763, 0.703095, 1.630452], [2.384204, 6.587292, 2.934889], [1.158837, 2.508465, 2.751086], [-0.087208, 0.797591, 4.093352], [2.38014, 4.378021, 3.854607], [3.642427, 8.350908, 13.216164], [1.166384, 4.821939, 13.296597], [-0.07198, 2.953434, 12.068855], [-0.073371, 6.54425, 12.06215], [1.158256, 4.800078, 10.858798], [1.148356, 8.321388, 10.884206], [2.393066, 6.614855, 9.649531], [1.157791, 2.591431, 9.899017], [1.157777, 8.401946, 8.46599], [-0.078949, 4.376878, 8.715768], [1.174236, 2.673315, 7.464821], [1.148458, 6.182625, 7.522761], [2.365646, 4.470264, 6.325242], [2.394838, 7.960305, 6.342334], [1.151356, 6.178745, 5.060383], [1.088708, 2.655789, 5.137721], [2.405177, 6.646926, 14.479205], [4.87563, 10.189491, 14.246963], [3.639592, 8.494569, 15.612741], [2.40315, 4.399422, 15.418872], [4.875544, 10.310087, 16.720465], [3.639058, 6.220482, 16.551813], [2.404984, 4.548761, 17.86695], [2.404778, 8.041207, 17.671023], [4.858947, 2.958827, 0.670423], [4.856769, 6.459013, 0.479082], [3.619153, 4.77844, 1.793803], [2.387206, 0.689935, 1.626173], [4.857587, 6.594202, 2.937287], [3.621405, 2.523649, 2.694828], [2.359048, 0.778012, 4.086655], [4.856447, 4.386732, 3.85542], [-1.298621, 8.352521, 13.208771], [3.6386, 4.820619, 13.300247], [2.398072, 2.958341, 12.077691], [2.397951, 6.542926, 12.061102], [3.632413, 4.803529, 10.857421], [3.627415, 8.321714, 10.885648], [4.866657, 6.618987, 9.654317], [3.628715, 2.584621, 9.933573], [3.635657, 8.403126, 8.466548], [2.395392, 4.395619, 8.735944], [3.636051, 2.682679, 7.585128], [3.635014, 6.17647, 7.529815], [4.887843, 4.466553, 6.318991], [4.845045, 8.060757, 6.271622], [3.618366, 6.162083, 5.068939], [3.61348, 2.588279, 5.194146], [4.877786, 6.648946, 14.479985], [-0.067536, 10.18956, 14.246552], [-1.302982, 8.496974, 15.606949], [4.874218, 4.401587, 15.417608], [-0.067131, 10.309639, 16.720878], [-1.302877, 6.218781, 16.560478], [4.876163, 4.550413, 17.865494], [4.876301, 8.045766, 17.668706], [-0.08748, 2.963555, 0.676813], [-0.089671, 6.457081, 0.484485], [6.092076, 4.775895, 1.79053], [4.852838, 0.690776, 1.621901], [-0.085624, 6.604445, 2.922597], [6.078225, 2.508525, 2.752526], [4.87777, 0.77178, 4.089519], [-0.09071, 4.384619, 3.872103], [1.172882, 8.349953, 13.215972], [6.110877, 4.822254, 13.29634], [4.873347, 2.959995, 12.077911], [4.872103, 6.543691, 12.064208], [6.104394, 4.800663, 10.858662], [-1.315564, 8.326281, 10.872194], [-0.079943, 6.605646, 9.647812], [6.097885, 2.589175, 9.897617], [-1.309586, 8.411083, 8.456732], [4.869586, 4.39966, 8.732049], [6.098309, 2.671187, 7.462616], [6.098946, 6.204199, 7.50582], [-0.083578, 4.470188, 6.304147], [-0.06529, 8.065575, 6.273332], [6.095068, 6.198393, 5.069743], [6.137127, 2.653075, 5.134978]]}}, {"cell": "(10-13) twin boundary with one Mn", "site": "in place of one Co, 0.0 Å from site 7, with like sites only 2.45 Å apart, 12 neighbours at 2.48–2.59 Å and the next at 3.41, +3.4 µB", "energy_from_the_grain_eV": -0.182, "dft_version": "0.2.0", "k_mesh": [5, 4, 2], "energy_eV": -491396.44715101935, "stress_GPa": [[0.7854, -0.045, -0.0091], [-0.045, -0.9492, 0.6806], [-0.0091, 0.6806, -2.5182]], "total_site_moment_bohr_magnetons": 184.07, "start_made_by": "relaxation in the learned potential PET-OMat", "start_angstrom": {"symbols": ["Co", "Co", "Co", "Co", "Co", "Co", "Co", "Co", "Co", "Co", "Co", "Co", "Co", "Co", "Co", "Co", "Co", "Mn", "Co", "Co", "Co", "Co", "Co", "Co", "Co", "Co", "Co", "Co", "Co", "Co", "Co", "Co", "Co", "Co", "Co", "Co", "Co", "Co", "Co", "Co", "Co", "Co", "Co", "Co", "Co", "Co", "Co", "Co", "Co", "Co", "Co", "Co", "Co", "Co", "Co", "Co", "Co", "Co", "Co", "Co", "Co", "Co", "Co", "Co", "Co", "Co", "Co", "Co", "Co", "Co", "Co", "Co", "Co", "Co", "Co", "Co", "Co", "Co", "Co", "Co", "Co", "Co", "Co", "Co", "Co", "Co", "Co", "Co", "Co", "Co", "Co", "Co", "Co", "Co", "Co", "Co"], "cell": [[7.4136, 0.0, 0.0], [-1.2356, 7.573413, 0.0], [-1.215007, 3.408036, 18.323157]], "positions": [[-0.07568, 6.663628, 14.488734], [2.395869, 10.203441, 14.238169], [1.171592, 8.496313, 15.621861], [-0.074035, 4.394758, 15.441501], [2.406652, 10.308243, 16.729252], [1.169714, 6.216747, 16.551703], [-0.065718, 4.548644, 17.877713], [-0.066239, 8.036367, 17.682438], [2.385017, 2.959507, 0.679241], [2.384118, 6.44917, 0.491381], [1.148665, 4.77914, 1.802574], [-0.087083, 0.688034, 1.636322], [2.385257, 6.597727, 2.940763], [1.149576, 2.500654, 2.743532], [-0.08682, 0.805391, 4.114393], [2.383318, 4.346098, 3.880195], [3.645263, 8.366818, 13.210903], [1.167676, 4.823999, 13.291515], [-0.075696, 2.942402, 12.052505], [-0.083904, 6.571797, 12.044643], [1.160021, 4.813921, 10.814741], [1.153534, 8.327518, 10.873006], [2.392614, 6.61686, 9.633703], [1.158063, 2.591015, 9.892215], [1.158167, 8.408465, 8.454222], [-0.078097, 4.383822, 8.711967], [1.16021, 2.669825, 7.474077], [1.156014, 6.188795, 7.509053], [2.388158, 4.450011, 6.298476], [2.38881, 8.034623, 6.288538], [1.150484, 6.169462, 5.060786], [1.144599, 2.640918, 5.145793], [2.417684, 6.664547, 14.487908], [4.883017, 10.206751, 14.239895], [3.640452, 8.503821, 15.613358], [2.411171, 4.395325, 15.441484], [4.874829, 10.311613, 16.731775], [3.642475, 6.22154, 16.564047], [2.406539, 4.548491, 17.876711], [2.405244, 8.037197, 17.681891], [4.856223, 2.960424, 0.683226], [4.854668, 6.4505, 0.490791], [3.61991, 4.778863, 1.802578], [2.384722, 0.687141, 1.636397], [4.856059, 6.59741, 2.940915], [3.619931, 2.500663, 2.744513], [2.384479, 0.805625, 4.11403], [4.854371, 4.345597, 3.881646], [-1.301188, 8.358022, 13.211187], [3.659508, 4.838719, 13.301299], [2.400265, 2.936009, 12.054178], [2.412707, 6.572176, 12.045076], [3.623815, 4.807693, 10.857513], [3.623915, 8.332194, 10.874929], [4.862147, 6.614003, 9.640394], [3.630937, 2.591684, 9.893765], [3.630032, 8.40763, 8.456351], [2.397604, 4.383052, 8.71209], [3.63326, 2.670708, 7.477147], [3.627865, 6.18889, 7.510704], [4.859593, 4.449458, 6.301617], [4.859574, 8.034675, 6.28871], [3.621849, 6.169073, 5.061507], [3.615336, 2.640868, 5.147596], [4.876247, 6.656919, 14.482607], [-0.066562, 10.162997, 14.272528], [-1.305455, 8.494867, 15.61987], [4.875076, 4.401325, 15.426388], [-0.066685, 10.309964, 16.730556], [-1.303022, 6.218547, 16.564321], [4.876034, 4.548358, 17.875368], [4.875117, 8.039736, 17.682317], [-0.087264, 2.960719, 0.682746], [-0.087449, 6.448767, 0.491886], [6.090522, 4.779292, 1.803283], [4.855909, 0.688074, 1.63681], [-0.086329, 6.597841, 2.940817], [6.091621, 2.500723, 2.745856], [4.85558, 0.805549, 4.114591], [-0.087991, 4.346018, 3.880124], [1.174043, 8.341266, 13.217463], [6.088032, 4.840506, 13.300858], [4.870641, 2.966815, 12.066924], [4.86957, 6.56038, 12.056051], [6.108921, 4.810425, 10.856035], [-1.315792, 8.327724, 10.87262], [-0.079252, 6.616964, 9.632664], [6.09958, 2.59524, 9.893813], [-1.314474, 8.408234, 8.455362], [4.865899, 4.385347, 8.721904], [6.101939, 2.670908, 7.47821], [6.097565, 6.188984, 7.510443], [-0.082965, 4.449839, 6.298271], [-0.082981, 8.034583, 6.28848], [6.092522, 6.168924, 5.061368], [6.087032, 2.640665, 5.148594]]}, "relaxed_by_dft_angstrom": {"symbols": ["Co", "Co", "Co", "Co", "Co", "Co", "Co", "Co", "Co", "Co", "Co", "Co", "Co", "Co", "Co", "Co", "Co", "Mn", "Co", "Co", "Co", "Co", "Co", "Co", "Co", "Co", "Co", "Co", "Co", "Co", "Co", "Co", "Co", "Co", "Co", "Co", "Co", "Co", "Co", "Co", "Co", "Co", "Co", "Co", "Co", "Co", "Co", "Co", "Co", "Co", "Co", "Co", "Co", "Co", "Co", "Co", "Co", "Co", "Co", "Co", "Co", "Co", "Co", "Co", "Co", "Co", "Co", "Co", "Co", "Co", "Co", "Co", "Co", "Co", "Co", "Co", "Co", "Co", "Co", "Co", "Co", "Co", "Co", "Co", "Co", "Co", "Co", "Co", "Co", "Co", "Co", "Co", "Co", "Co", "Co", "Co"], "cell": [[7.4136, 0.0, 0.0], [-1.2356, 7.573413, 0.0], [-1.215007, 3.408036, 18.323157]], "positions": [[-0.089156, 6.686273, 14.498524], [2.390724, 10.211364, 14.239713], [1.174003, 8.503373, 15.634271], [-0.074376, 4.385538, 15.475447], [2.40903, 10.312711, 16.728009], [1.169647, 6.212626, 16.552405], [-0.066067, 4.552761, 17.88521], [-0.066446, 8.027042, 17.694051], [2.385266, 2.964132, 0.676425], [2.386884, 6.444134, 0.501291], [1.149276, 4.780949, 1.801861], [-0.088648, 0.685587, 1.647825], [2.384939, 6.599175, 2.9371], [1.150265, 2.498667, 2.749438], [-0.0867, 0.807826, 4.112752], [2.382686, 4.346418, 3.881825], [3.651019, 8.384777, 13.213006], [1.168352, 4.806428, 13.27743], [-0.059672, 2.908093, 12.027958], [-0.098202, 6.586481, 12.029571], [1.158464, 4.802635, 10.764688], [1.154169, 8.317518, 10.860755], [2.392334, 6.613895, 9.616571], [1.157926, 2.590713, 9.877029], [1.160731, 8.41377, 8.447751], [-0.084319, 4.389683, 8.698723], [1.161309, 2.676781, 7.471415], [1.156332, 6.198554, 7.503565], [2.390717, 4.456465, 6.290321], [2.38717, 8.041421, 6.287013], [1.149576, 6.175892, 5.061578], [1.144344, 2.649341, 5.139459], [2.433673, 6.681341, 14.499714], [4.889237, 10.222194, 14.245364], [3.639712, 8.508135, 15.609801], [2.41416, 4.383585, 15.475504], [4.874233, 10.315429, 16.730143], [3.644675, 6.221288, 16.577151], [2.407231, 4.551366, 17.884417], [2.406661, 8.027076, 17.697982], [4.857172, 2.958234, 0.690505], [4.854464, 6.448256, 0.50177], [3.620403, 4.780262, 1.801686], [2.384692, 0.681172, 1.649924], [4.856538, 6.598511, 2.936768], [3.618849, 2.500582, 2.748635], [2.384378, 0.807874, 4.113894], [4.854127, 4.347028, 3.884315], [-1.306184, 8.363401, 13.207518], [3.680619, 4.828628, 13.297165], [2.385285, 2.886155, 12.041093], [2.426301, 6.587972, 12.032204], [3.611647, 4.796573, 10.87619], [3.62375, 8.33729, 10.87062], [4.858673, 6.593867, 9.642416], [3.62844, 2.593152, 9.878434], [3.632858, 8.405917, 8.454965], [2.40204, 4.389424, 8.69707], [3.637969, 2.671757, 7.4723], [3.628904, 6.200264, 7.497762], [4.859814, 4.455281, 6.300546], [4.859647, 8.042655, 6.285176], [3.621317, 6.176697, 5.061807], [3.61606, 2.648111, 5.142114], [4.876582, 6.671478, 14.491541], [-0.060138, 10.129878, 14.312047], [-1.306807, 8.492581, 15.619772], [4.87402, 4.407971, 15.445634], [-0.067858, 10.310106, 16.745717], [-1.305677, 6.212823, 16.579328], [4.876233, 4.547384, 17.880142], [4.874471, 8.033672, 17.696944], [-0.088769, 2.962422, 0.685495], [-0.090126, 6.445311, 0.503742], [6.090587, 4.780924, 1.801081], [4.85638, 0.684623, 1.648474], [-0.086112, 6.599825, 2.937817], [6.091591, 2.499929, 2.753997], [4.854696, 0.808586, 4.111406], [-0.087463, 4.346582, 3.881264], [1.179053, 8.313153, 13.231568], [6.070124, 4.834241, 13.295946], [4.871839, 2.959526, 12.049204], [4.866014, 6.570022, 12.057996], [6.115391, 4.803446, 10.871658], [-1.324957, 8.317517, 10.85098], [-0.079044, 6.614346, 9.612971], [6.094607, 2.59475, 9.87676], [-1.315, 8.407977, 8.447143], [4.865942, 4.390032, 8.718126], [6.103515, 2.672452, 7.473366], [6.096081, 6.198155, 7.49955], [-0.084563, 4.456657, 6.291088], [-0.082557, 8.04072, 6.285542], [6.091314, 6.175633, 5.061895], [6.086449, 2.647753, 5.144147]]}}, {"cell": "clean Σ7(0001) twist boundary", "dft_version": "0.2.0", "k_mesh": [5, 5, 2], "energy_eV": -431046.17620130535, "stress_GPa": [[-1.3442, -0.006, 0.0108], [-0.006, -1.329, -0.0313], [0.0108, -0.0313, -3.2466]], "total_site_moment_bohr_magnetons": 160.09, "start_made_by": "relaxation in the learned potential PET-OMat", "start_angstrom": {"symbols": ["Co", "Co", "Co", "Co", "Co", "Co", "Co", "Co", "Co", "Co", "Co", "Co", "Co", "Co", "Co", "Co", "Co", "Co", "Co", "Co", "Co", "Co", "Co", "Co", "Co", "Co", "Co", "Co", "Co", "Co", "Co", "Co", "Co", "Co", "Co", "Co", "Co", "Co", "Co", "Co", "Co", "Co", "Co", "Co", "Co", "Co", "Co", "Co", "Co", "Co", "Co", "Co", "Co", "Co", "Co", "Co", "Co", "Co", "Co", "Co", "Co", "Co", "Co", "Co", "Co", "Co", "Co", "Co", "Co", "Co", "Co", "Co", "Co", "Co", "Co", "Co", "Co", "Co", "Co", "Co", "Co", "Co", "Co", "Co"], "cell": [[6.178, 2.140122, 0.0], [1.2356, 6.420366, 0.0], [1.2356, -3.56687, 24.167073]], "positions": [[3.109958, 3.232717, 21.205928], [8.099019, 4.728176, 19.216501], [3.102737, -1.06841, 21.168282], [1.842533, -1.735277, 19.167559], [4.30839, 1.082923, 21.205928], [3.066512, 0.329176, 19.167559], [5.570951, 3.195693, 21.205928], [4.329766, 2.503778, 19.193029], [5.565366, -1.063092, 21.180393], [5.607125, 4.547676, 19.216501], [6.792076, 1.072266, 21.168282], [5.461155, 0.375604, 19.216501], [8.036886, 3.227232, 21.168282], [6.844653, 2.497068, 19.167559], [0.62075, 0.366037, 1.018913], [8.038783, 4.641519, 23.182431], [1.853599, 2.504658, 1.017459], [1.856845, -1.771724, 23.183884], [3.093213, 4.64079, 1.018913], [3.09092, 0.359794, 23.183884], [4.332936, 6.784751, 1.018913], [4.329766, 2.503778, 23.198662], [4.329766, 2.503778, 1.002681], [4.326596, -1.777195, 23.182431], [5.568612, 4.647761, 1.017459], [5.56632, 0.366766, 23.182431], [6.802687, 6.77928, 1.017459], [6.805933, 2.502897, 23.183884], [0.560513, 0.27938, 4.984842], [5.549575, 1.774838, 2.995415], [1.814879, 2.510487, 5.033784], [0.622646, 1.780323, 3.033061], [3.198378, 4.631952, 4.984842], [1.867456, 3.935289, 3.033061], [3.052408, 0.459879, 4.984842], [3.094166, 6.070648, 3.02095], [4.329766, 2.503778, 5.008314], [3.088582, 1.811862, 2.995415], [5.593021, 4.678379, 5.033784], [4.351142, 3.924633, 2.995415], [6.816999, 6.742833, 5.033784], [5.556796, 6.075965, 3.033061], [1.35106, -1.677017, 15.078952], [6.196111, 0.234161, 17.068379], [4.862754, 3.838095, 15.116598], [3.460077, 3.582513, 17.117321], [7.140845, 2.893567, 15.078952], [5.698824, 2.717583, 17.117321], [3.261794, -0.125582, 15.078952], [1.858566, -0.349718, 17.091851], [6.800966, 5.357274, 15.104486], [4.126539, -1.165478, 17.068379], [2.90772, 2.2982, 15.116598], [7.609048, 4.162406, 17.068379], [5.218825, 1.375039, 15.116598], [3.830398, 1.211237, 17.117321], [2.564355, 4.742569, 11.098894], [6.095178, 0.264987, 13.102449], [4.855951, 3.824851, 11.100347], [3.448776, 3.620003, 13.100996], [7.151322, 2.913273, 11.098894], [5.736941, 2.708625, 13.100996], [3.273622, -0.144509, 11.098894], [1.858566, -0.349718, 13.086218], [6.800966, 5.357274, 11.115126], [5.38591, 5.152064, 13.102449], [2.922591, 2.298931, 11.100347], [1.508211, 2.094282, 13.102449], [5.210756, 1.387552, 11.100347], [3.803581, 1.182705, 13.100996], [2.463421, 4.773394, 7.132964], [7.308473, 6.684573, 9.122391], [4.829134, 3.796319, 7.084023], [3.440708, 3.632517, 9.084745], [1.050484, 0.84515, 7.132964], [5.751812, 2.709356, 9.084745], [4.532993, 6.173033, 7.132964], [1.858566, -0.349718, 9.096857], [6.800966, 5.357274, 7.109492], [5.397738, 5.133138, 9.122391], [2.960709, 2.289972, 7.084023], [1.518688, 2.113989, 9.122391], [5.199456, 1.425042, 7.084023], [3.796779, 1.169461, 9.084745]]}, "relaxed_by_dft_angstrom": {"symbols": ["Co", "Co", "Co", "Co", "Co", "Co", "Co", "Co", "Co", "Co", "Co", "Co", "Co", "Co", "Co", "Co", "Co", "Co", "Co", "Co", "Co", "Co", "Co", "Co", "Co", "Co", "Co", "Co", "Co", "Co", "Co", "Co", "Co", "Co", "Co", "Co", "Co", "Co", "Co", "Co", "Co", "Co", "Co", "Co", "Co", "Co", "Co", "Co", "Co", "Co", "Co", "Co", "Co", "Co", "Co", "Co", "Co", "Co", "Co", "Co", "Co", "Co", "Co", "Co", "Co", "Co", "Co", "Co", "Co", "Co", "Co", "Co", "Co", "Co", "Co", "Co", "Co", "Co", "Co", "Co", "Co", "Co", "Co", "Co"], "cell": [[6.178, 2.140122, 0.0], [1.2356, 6.420366, 0.0], [1.2356, -3.56687, 24.167073]], "positions": [[3.113488, 3.237392, 21.178122], [8.104955, 4.732617, 19.207993], [3.109112, -1.064983, 21.14821], [1.845696, -1.74068, 19.164713], [4.302576, 1.083643, 21.178122], [3.06961, 0.334617, 19.164713], [5.573234, 3.190298, 21.178122], [4.329766, 2.503778, 19.206269], [5.565366, -1.063092, 21.175832], [5.608003, 4.540315, 19.207993], [6.791856, 1.065032, 21.14821], [5.454341, 0.378523, 19.207993], [8.030731, 3.231041, 21.14821], [6.838393, 2.497031, 19.164713], [0.619379, 0.366729, 1.002921], [8.040153, 4.640826, 23.198422], [1.853692, 2.502887, 0.995248], [1.855358, -1.77269, 23.206095], [3.093298, 4.639257, 1.002921], [3.0925, 0.358989, 23.206095], [4.334221, 6.785591, 1.002921], [4.329766, 2.503778, 23.218346], [4.329766, 2.503778, 0.982997], [4.325311, -1.778036, 23.198422], [5.567032, 4.648567, 0.995248], [5.566234, 0.368299, 23.198422], [6.804175, 6.780246, 0.995248], [6.805841, 2.504668, 23.206095], [0.554578, 0.274939, 4.99335], [5.546044, 1.770163, 3.023222], [1.821139, 2.510525, 5.03663], [0.628802, 1.776515, 3.053133], [3.205192, 4.629032, 4.99335], [1.867677, 3.942524, 3.053133], [3.051529, 0.467241, 4.99335], [3.094166, 6.070648, 3.025511], [4.329766, 2.503778, 4.995074], [3.086298, 1.817257, 3.023222], [5.589923, 4.672939, 5.03663], [4.356956, 3.923913, 3.023222], [6.813837, 6.748235, 5.03663], [5.55042, 6.072539, 3.053133], [1.356725, -1.678507, 15.106758], [6.203522, 0.234343, 17.076887], [4.869883, 3.839346, 15.13667], [3.459219, 3.588715, 17.120167], [7.136722, 2.889405, 15.106758], [5.704623, 2.715225, 17.120167], [3.260251, -0.119931, 15.106758], [1.858566, -0.349718, 17.078611], [6.800966, 5.357274, 15.109048], [4.122676, -1.15915, 17.076887], [2.903072, 2.303748, 15.13667], [7.6055, 4.155896, 17.076887], [5.216344, 1.368239, 15.13667], [3.825457, 1.207394, 17.120167], [2.563706, 4.741177, 11.114885], [6.095826, 0.266379, 13.086458], [4.854928, 3.8263, 11.122559], [3.44701, 3.619842, 13.078785], [7.15044, 2.914531, 11.114885], [5.737685, 2.710235, 13.078785], [3.275152, -0.144374, 11.114885], [1.858566, -0.349718, 13.066533], [6.800966, 5.357274, 11.13481], [5.384381, 5.15193, 13.086458], [2.921848, 2.29732, 11.122559], [1.509092, 2.093025, 13.086458], [5.212523, 1.387713, 11.122559], [3.804604, 1.181256, 13.078785], [2.45601, 4.773212, 7.124457], [7.302807, 6.686062, 9.094585], [4.834076, 3.800162, 7.081176], [3.443188, 3.639317, 9.064674], [1.054032, 0.851659, 7.124457], [5.756461, 2.703808, 9.064674], [4.536856, 6.166706, 7.124457], [1.858566, -0.349718, 9.092295], [6.800966, 5.357274, 7.122733], [5.399281, 5.127486, 9.094585], [2.95491, 2.292331, 7.081176], [1.52281, 2.118151, 9.094585], [5.200313, 1.418841, 7.081176], [3.78965, 1.168209, 9.064674]]}}, {"cell": "Σ7(0001) twist boundary with one Mn", "site": "in place of one Co, 0.0 Å from site 1, with like sites only 2.26 Å apart, 10 neighbours at 2.35–2.59 Å and the next at 2.80, +3.3 µB", "energy_from_the_grain_eV": -0.215, "dft_version": "0.2.0", "k_mesh": [5, 5, 2], "energy_eV": -429818.562817059, "stress_GPa": [[-1.9082, -0.0742, 0.1494], [-0.0742, -1.8518, 0.1121], [0.1494, 0.1121, -3.9182]], "total_site_moment_bohr_magnetons": 161.06, "start_made_by": "relaxation in the learned potential PET-OMat", "start_angstrom": {"symbols": ["Co", "Co", "Co", "Co", "Co", "Co", "Co", "Co", "Co", "Co", "Co", "Co", "Co", "Co", "Co", "Co", "Co", "Co", "Co", "Co", "Co", "Co", "Co", "Co", "Co", "Co", "Co", "Co", "Mn", "Co", "Co", "Co", "Co", "Co", "Co", "Co", "Co", "Co", "Co", "Co", "Co", "Co", "Co", "Co", "Co", "Co", "Co", "Co", "Co", "Co", "Co", "Co", "Co", "Co", "Co", "Co", "Co", "Co", "Co", "Co", "Co", "Co", "Co", "Co", "Co", "Co", "Co", "Co", "Co", "Co", "Co", "Co", "Co", "Co", "Co", "Co", "Co", "Co", "Co", "Co", "Co", "Co", "Co", "Co"], "cell": [[6.178, 2.140122, 0.0], [1.2356, 6.420366, 0.0], [1.2356, -3.56687, 24.167073]], "positions": [[3.109565, 3.241104, 21.178573], [8.098148, 4.737263, 19.211567], [3.104203, -1.06015, 21.148676], [1.839929, -1.738865, 19.168836], [4.298677, 1.087628, 21.178374], [3.064623, 0.338729, 19.166209], [5.569254, 3.194025, 21.179358], [4.325628, 2.50506, 19.209641], [5.560127, -1.059298, 21.17585], [5.598777, 4.54117, 19.211643], [6.787085, 1.068596, 21.14941], [5.448495, 0.380332, 19.208494], [8.026848, 3.235788, 21.149302], [6.835785, 2.499269, 19.169471], [0.616417, 0.372473, 1.004304], [8.03527, 4.646451, 23.196674], [1.85107, 2.514909, 0.992968], [1.85208, -1.768516, 23.204432], [3.093264, 4.642055, 1.001616], [3.088653, 0.364731, 23.203415], [4.331825, 6.792416, 0.997112], [4.324913, 2.507541, 23.216859], [4.323883, 2.508215, 0.980147], [4.319761, -1.773358, 23.195659], [5.562202, 4.654668, 0.988175], [5.561759, 0.372159, 23.19609], [6.802602, 6.785454, 0.989379], [6.802111, 2.509346, 23.203611], [0.537688, 0.281996, 5.040257], [5.53737, 1.773002, 3.004888], [1.826173, 2.523227, 5.049185], [0.62991, 1.79481, 3.023283], [3.20132, 4.598012, 5.000639], [1.864575, 3.961565, 3.064653], [3.066255, 0.458873, 4.990336], [3.098801, 6.071624, 2.999201], [4.29102, 2.500418, 4.995447], [3.071898, 1.819007, 3.02231], [5.567792, 4.701908, 5.034872], [4.36482, 3.92075, 3.026709], [6.775903, 6.72628, 5.039932], [5.546591, 6.078821, 3.038106], [1.367917, -1.680081, 15.115163], [6.214554, 0.232174, 17.084886], [4.880931, 3.838572, 15.145471], [3.469961, 3.589523, 17.128124], [7.147365, 2.887789, 15.113823], [5.712762, 2.714099, 17.125024], [3.27069, -0.121104, 15.115218], [1.868139, -0.351431, 17.084415], [6.812888, 5.355508, 15.117416], [4.136405, -1.158375, 17.081749], [2.915023, 2.302906, 15.14559], [7.618472, 4.151422, 17.081606], [5.227869, 1.3664, 15.145205], [3.836842, 1.205595, 17.126049], [2.573515, 4.735668, 11.128551], [6.106193, 0.265353, 13.098029], [4.864425, 3.82678, 11.133736], [3.457747, 3.618489, 13.090237], [7.160443, 2.912109, 11.132762], [5.74657, 2.708919, 13.08934], [3.287392, -0.146456, 11.127994], [1.869176, -0.351975, 13.076961], [6.808715, 5.357424, 11.148517], [5.394662, 5.150202, 13.098165], [2.936283, 2.296276, 11.135173], [1.520042, 2.092346, 13.09699], [5.222958, 1.384383, 11.135968], [3.814472, 1.179379, 13.090266], [2.461119, 4.781166, 7.127332], [7.312568, 6.683853, 9.105054], [4.857869, 3.786984, 7.072735], [3.455115, 3.638373, 9.068747], [1.074743, 0.85343, 7.205818], [5.758859, 2.699905, 9.088901], [4.53533, 6.159767, 7.12678], [1.871553, -0.359931, 9.121398], [6.809534, 5.352251, 7.131422], [5.408765, 5.124164, 9.099127], [2.958751, 2.291489, 7.093755], [1.534267, 2.124922, 9.126443], [5.202571, 1.412756, 7.098879], [3.796498, 1.162495, 9.073819]]}, "relaxed_by_dft_angstrom": {"symbols": ["Co", "Co", "Co", "Co", "Co", "Co", "Co", "Co", "Co", "Co", "Co", "Co", "Co", "Co", "Co", "Co", "Co", "Co", "Co", "Co", "Co", "Co", "Co", "Co", "Co", "Co", "Co", "Co", "Mn", "Co", "Co", "Co", "Co", "Co", "Co", "Co", "Co", "Co", "Co", "Co", "Co", "Co", "Co", "Co", "Co", "Co", "Co", "Co", "Co", "Co", "Co", "Co", "Co", "Co", "Co", "Co", "Co", "Co", "Co", "Co", "Co", "Co", "Co", "Co", "Co", "Co", "Co", "Co", "Co", "Co", "Co", "Co", "Co", "Co", "Co", "Co", "Co", "Co", "Co", "Co", "Co", "Co", "Co", "Co"], "cell": [[6.178, 2.140122, 0.0], [1.2356, 6.420366, 0.0], [1.2356, -3.56687, 24.167073]], "positions": [[3.11, 3.240544, 21.187495], [8.101512, 4.744597, 19.209615], [3.103055, -1.057538, 21.148826], [1.840446, -1.734714, 19.165829], [4.302189, 1.088387, 21.179183], [3.064925, 0.340007, 19.163026], [5.568705, 3.1966, 21.185133], [4.32609, 2.507813, 19.206032], [5.560192, -1.059216, 21.175042], [5.603631, 4.541103, 19.208035], [6.789071, 1.070192, 21.153785], [5.448177, 0.383713, 19.205064], [8.027719, 3.236789, 21.153227], [6.838531, 2.501957, 19.168824], [0.619459, 0.377536, 1.014829], [8.034621, 4.649144, 23.188769], [1.854516, 2.521968, 0.993375], [1.855962, -1.76217, 23.197358], [3.097655, 4.642301, 0.999226], [3.091585, 0.370003, 23.182979], [4.3414, 6.800324, 0.999929], [4.328606, 2.508326, 23.211431], [4.322046, 2.51252, 0.981102], [4.319925, -1.770199, 23.17938], [5.557868, 4.660559, 0.984685], [5.565692, 0.373574, 23.177558], [6.807503, 6.782307, 0.990355], [6.805114, 2.512263, 23.189036], [0.565616, 0.284294, 5.002487], [5.525486, 1.777257, 2.960936], [1.83995, 2.535983, 5.054837], [0.647799, 1.826356, 2.978925], [3.219986, 4.600559, 5.029891], [1.88388, 4.000327, 3.06872], [3.107012, 0.459164, 5.008418], [3.127131, 6.073084, 2.955487], [4.290387, 2.510649, 5.011788], [3.066808, 1.827529, 3.02311], [5.581082, 4.713097, 5.044605], [4.385049, 3.922318, 3.033206], [6.786745, 6.728473, 5.04646], [5.560948, 6.08064, 3.026133], [1.365326, -1.682147, 15.113752], [6.214958, 0.228999, 17.08474], [4.878377, 3.836434, 15.145318], [3.469313, 3.587994, 17.131258], [7.145709, 2.887049, 15.111558], [5.711733, 2.713175, 17.128392], [3.268379, -0.123637, 15.112955], [1.866518, -0.352687, 17.08654], [6.810945, 5.353295, 15.118684], [4.134641, -1.156957, 17.082029], [2.91319, 2.300526, 15.14602], [7.615208, 4.149851, 17.085566], [5.226197, 1.365459, 15.145024], [3.835829, 1.206321, 17.126144], [2.565552, 4.727783, 11.132745], [6.101782, 0.262272, 13.104189], [4.858904, 3.822244, 11.136474], [3.455777, 3.614437, 13.098554], [7.153248, 2.906286, 11.130637], [5.743564, 2.704898, 13.096169], [3.281952, -0.150039, 11.131994], [1.865336, -0.355531, 13.082471], [6.802601, 5.348978, 11.149036], [5.391569, 5.1459, 13.105167], [2.930567, 2.289532, 11.13578], [1.518129, 2.089273, 13.10116], [5.218676, 1.379908, 11.137036], [3.811092, 1.176328, 13.097409], [2.452385, 4.767309, 7.14649], [7.300175, 6.680925, 9.113723], [4.845302, 3.774517, 7.066815], [3.447324, 3.632802, 9.076439], [1.065484, 0.844416, 7.226857], [5.74362, 2.693451, 9.092696], [4.505155, 6.143789, 7.141552], [1.859176, -0.368371, 9.134476], [6.797065, 5.340238, 7.127923], [5.399949, 5.119511, 9.108748], [2.948518, 2.279266, 7.096257], [1.52554, 2.123666, 9.131381], [5.187587, 1.404268, 7.093212], [3.786602, 1.152856, 9.0808]]}}, {"cell": "Σ7(0001) twist boundary with one Mn", "site": "in place of one Co, 0.0 Å from site 3, 12 neighbours at 2.43–2.56 Å and the next at 3.42, +3.3 µB", "energy_from_the_grain_eV": -0.195, "dft_version": "0.2.0", "k_mesh": [5, 5, 2], "energy_eV": -429818.5421898973, "stress_GPa": [[-1.9012, -0.0017, 0.0098], [-0.0017, -1.8967, -0.0299], [0.0098, -0.0299, -3.9896]], "total_site_moment_bohr_magnetons": 161.04, "start_made_by": "relaxation in the learned potential PET-OMat", "start_angstrom": {"symbols": ["Co", "Co", "Co", "Co", "Co", "Co", "Co", "Co", "Co", "Co", "Co", "Co", "Co", "Co", "Co", "Co", "Co", "Co", "Co", "Co", "Co", "Co", "Co", "Co", "Co", "Co", "Co", "Co", "Co", "Co", "Co", "Co", "Co", "Co", "Co", "Co", "Mn", "Co", "Co", "Co", "Co", "Co", "Co", "Co", "Co", "Co", "Co", "Co", "Co", "Co", "Co", "Co", "Co", "Co", "Co", "Co", "Co", "Co", "Co", "Co", "Co", "Co", "Co", "Co", "Co", "Co", "Co", "Co", "Co", "Co", "Co", "Co", "Co", "Co", "Co", "Co", "Co", "Co", "Co", "Co", "Co", "Co", "Co", "Co"], "cell": [[6.178, 2.140122, 0.0], [1.2356, 6.420366, 0.0], [1.2356, -3.56687, 24.167073]], "positions": [[3.115652, 3.238161, 21.177835], [8.107628, 4.733714, 19.210011], [3.111474, -1.06455, 21.147823], [1.847904, -1.739694, 19.167242], [4.304945, 1.084319, 21.177835], [3.07177, 0.335222, 19.167242], [5.575582, 3.191198, 21.177835], [4.33206, 2.50456, 19.20891], [5.56766, -1.06231, 21.175884], [5.610379, 4.54061, 19.210011], [6.793814, 1.065929, 21.147823], [5.456172, 0.379476, 19.210011], [8.033293, 3.232056, 21.147823], [6.840906, 2.497785, 19.167242], [0.62273, 0.371399, 0.995417], [8.042241, 4.640726, 23.195875], [1.850825, 2.502357, 0.991798], [1.856587, -1.771672, 23.202268], [3.091695, 4.63901, 0.995417], [3.095122, 0.35873, 23.202268], [4.339354, 6.783512, 0.995417], [4.33206, 2.50456, 23.214955], [4.33206, 2.50456, 0.980497], [4.326944, -1.776636, 23.195875], [5.570769, 4.654474, 0.991798], [5.569394, 0.369343, 23.195875], [6.810186, 6.777215, 0.991798], [6.808871, 2.506254, 23.202268], [0.586094, 0.270842, 4.985966], [5.560044, 1.766318, 2.995169], [1.800904, 2.495284, 5.057941], [0.617416, 1.775798, 3.066278], [3.197101, 4.657561, 4.985966], [1.878109, 3.932208, 3.066278], [3.034986, 0.445155, 4.985966], [3.09646, 6.07143, 3.004002], [4.33206, 2.50456, 5.002209], [3.078732, 1.810214, 2.995169], [5.589605, 4.701242, 5.057941], [4.357404, 3.937146, 2.995169], [6.841271, 6.737518, 5.057941], [5.558256, 6.085917, 3.066278], [1.359326, -1.677687, 15.114776], [6.206476, 0.234906, 17.082335], [4.872317, 3.840256, 15.144608], [3.461631, 3.589231, 17.125633], [7.138896, 2.889902, 15.114776], [5.706628, 2.716038, 17.125633], [3.262358, -0.118903, 15.114776], [1.86086, -0.348936, 17.084008], [6.80326, 5.358056, 15.117247], [4.124829, -1.157687, 17.082335], [2.905185, 2.304587, 15.144608], [7.607275, 4.156215, 17.082335], [5.218678, 1.368836, 15.144608], [3.827921, 1.20841, 17.125633], [2.56612, 4.743855, 11.127755], [6.098816, 0.266591, 13.097301], [4.858348, 3.827928, 11.138471], [3.449348, 3.620951, 13.089624], [7.154316, 2.914259, 11.127755], [5.740241, 2.710815, 13.089624], [3.275743, -0.144436, 11.127755], [1.86086, -0.348936, 13.077898], [6.80326, 5.358056, 11.146872], [5.38682, 5.1536, 13.097301], [2.922847, 2.298654, 11.138471], [1.510544, 2.093488, 13.097301], [5.214986, 1.387097, 11.138471], [3.806593, 1.181912, 13.089624], [2.470796, 4.762164, 7.130643], [7.308475, 6.686918, 9.106565], [4.840133, 3.814677, 7.122875], [3.444755, 3.640502, 9.088924], [1.039835, 0.847537, 7.130643], [5.759468, 2.705016, 9.088924], [4.543148, 6.184221, 7.130643], [1.86086, -0.348936, 9.097142], [6.80326, 5.358056, 7.139276], [5.399822, 5.131152, 9.106565], [2.943428, 2.289505, 7.122875], [1.523482, 2.115973, 9.106565], [5.212619, 1.409497, 7.122875], [3.791957, 1.16816, 9.088924]]}, "relaxed_by_dft_angstrom": {"symbols": ["Co", "Co", "Co", "Co", "Co", "Co", "Co", "Co", "Co", "Co", "Co", "Co", "Co", "Co", "Co", "Co", "Co", "Co", "Co", "Co", "Co", "Co", "Co", "Co", "Co", "Co", "Co", "Co", "Co", "Co", "Co", "Co", "Co", "Co", "Co", "Co", "Mn", "Co", "Co", "Co", "Co", "Co", "Co", "Co", "Co", "Co", "Co", "Co", "Co", "Co", "Co", "Co", "Co", "Co", "Co", "Co", "Co", "Co", "Co", "Co", "Co", "Co", "Co", "Co", "Co", "Co", "Co", "Co", "Co", "Co", "Co", "Co", "Co", "Co", "Co", "Co", "Co", "Co", "Co", "Co", "Co", "Co", "Co", "Co"], "cell": [[6.178, 2.140122, 0.0], [1.2356, 6.420366, 0.0], [1.2356, -3.56687, 24.167073]], "positions": [[3.114467, 3.235747, 21.185044], [8.108657, 4.738147, 19.207138], [3.110347, -1.065604, 21.149666], [1.847356, -1.738696, 19.165827], [4.30763, 1.084499, 21.185044], [3.071179, 0.334248, 19.165827], [5.574084, 3.193433, 21.185044], [4.33206, 2.50456, 19.207419], [5.56766, -1.06231, 21.181895], [5.613705, 4.537503, 19.207138], [6.793465, 1.067432, 21.149666], [5.451818, 0.378151, 19.207138], [8.034769, 3.231607, 21.149666], [6.842045, 2.49776, 19.165827], [0.628569, 0.378414, 0.997219], [8.042953, 4.637916, 23.188741], [1.845441, 2.500215, 0.990957], [1.854543, -1.770877, 23.180176], [3.082701, 4.640559, 0.997219], [3.095455, 0.356562, 23.180176], [4.342509, 6.774949, 0.997219], [4.33206, 2.50456, 23.203773], [4.33206, 2.50456, 0.995773], [4.324155, -1.775846, 23.188741], [5.571607, 4.660207, 0.990957], [5.571472, 0.371365, 23.188741], [6.814732, 6.773623, 0.990957], [6.810583, 2.507627, 23.180176], [0.584912, 0.251196, 4.99687], [5.572707, 1.753685, 2.946162], [1.77221, 2.479279, 5.076007], [0.596253, 1.771266, 3.068036], [3.214704, 4.66636, 4.99687], [1.892614, 3.916146, 3.068036], [3.018564, 0.456001, 4.99687], [3.09646, 6.07143, 2.979329], [4.33206, 2.50456, 4.996763], [3.061461, 1.805565, 2.946162], [5.590092, 4.734095, 5.076007], [4.362013, 3.954428, 2.946162], [6.869478, 6.72067, 5.076007], [5.564913, 6.10651, 3.068036], [1.358599, -1.677728, 15.115269], [6.208294, 0.233165, 17.084556], [4.871655, 3.840557, 15.145993], [3.462603, 3.588977, 17.128039], [7.139223, 2.890552, 15.115269], [5.705921, 2.715323, 17.128039], [3.262758, -0.119511, 15.115269], [1.86086, -0.348936, 17.087622], [6.80326, 5.358056, 15.119351], [4.125429, -1.155242, 17.084556], [2.905255, 2.303863, 15.145993], [7.604857, 4.155512, 17.084556], [5.21927, 1.369258, 15.145993], [3.827656, 1.209379, 17.128039], [2.566422, 4.744424, 11.132683], [6.098916, 0.266065, 13.102544], [4.859101, 3.82654, 11.140087], [3.450008, 3.621046, 13.09558], [7.154659, 2.913715, 11.132683], [5.739991, 2.710196, 13.09558], [3.275099, -0.144461, 11.132683], [1.86086, -0.348936, 13.084217], [6.80326, 5.358056, 11.148972], [5.387225, 5.153949, 13.102544], [2.92367, 2.3, 11.140087], [1.510039, 2.093664, 13.102544], [5.213408, 1.387138, 11.140087], [3.806181, 1.182437, 13.09558], [2.480562, 4.758452, 7.13642], [7.310327, 6.689052, 9.111635], [4.84225, 3.825854, 7.120991], [3.444599, 3.634038, 9.094516], [1.031737, 0.840935, 7.13642], [5.753948, 2.708384, 9.094516], [4.541481, 6.194535, 7.13642], [1.86086, -0.348936, 9.095079], [6.80326, 5.358056, 7.157632], [5.39705, 5.131691, 9.111635], [2.93269, 2.28575, 7.120991], [1.524403, 2.113303, 9.111635], [5.22124, 1.402074, 7.120991], [3.797634, 1.171256, 9.094516]]}}, {"cell": "Σ7(0001) twist boundary with one Mn", "site": "in place of one Co, 0.1 Å from site 2, with like sites only 2.35 Å apart, 13 neighbours at 2.39–3.05 Å and the next at 3.42, +3.3 µB", "energy_from_the_grain_eV": -0.139, "dft_version": "0.2.0", "k_mesh": [5, 5, 2], "energy_eV": -429818.48719259794, "stress_GPa": [[-1.795, -0.0747, -0.133], [-0.0747, -1.8458, -0.3263], [-0.133, -0.3263, -3.9199]], "total_site_moment_bohr_magnetons": 160.99, "start_made_by": "relaxation in the learned potential PET-OMat", "start_angstrom": {"symbols": ["Co", "Co", "Co", "Co", "Co", "Co", "Co", "Co", "Co", "Co", "Co", "Co", "Co", "Co", "Co", "Co", "Co", "Co", "Co", "Co", "Co", "Co", "Co", "Co", "Co", "Co", "Co", "Co", "Co", "Co", "Co", "Co", "Co", "Co", "Co", "Co", "Co", "Co", "Mn", "Co", "Co", "Co", "Co", "Co", "Co", "Co", "Co", "Co", "Co", "Co", "Co", "Co", "Co", "Co", "Co", "Co", "Co", "Co", "Co", "Co", "Co", "Co", "Co", "Co", "Co", "Co", "Co", "Co", "Co", "Co", "Co", "Co", "Co", "Co", "Co", "Co", "Co", "Co", "Co", "Co", "Co", "Co", "Co", "Co"], "cell": [[6.178, 2.140122, 0.0], [1.2356, 6.420366, 0.0], [1.2356, -3.56687, 24.167073]], "positions": [[3.10545, 3.190416, 21.179615], [8.107951, 4.677473, 19.219428], [3.10034, -1.112833, 21.148566], [1.832115, -1.773283, 19.17627], [4.294737, 1.036704, 21.176804], [3.070727, 0.296245, 19.166799], [5.565969, 3.143767, 21.177505], [4.328345, 2.467293, 19.20935], [5.556179, -1.115112, 21.17535], [5.594607, 4.498234, 19.200877], [6.778113, 1.016294, 21.152087], [5.443712, 0.318148, 19.209895], [8.020547, 3.178441, 21.14841], [6.826299, 2.450308, 19.162802], [0.604621, 0.302507, 0.998463], [8.026242, 4.58677, 23.194543], [1.838557, 2.443652, 0.988885], [1.840875, -1.827285, 23.204625], [3.071284, 4.576462, 0.998232], [3.077492, 0.304581, 23.202595], [4.312926, 6.725947, 0.997732], [4.316796, 2.448084, 23.214646], [4.313371, 2.441179, 0.978761], [4.311077, -1.833044, 23.195635], [5.549683, 4.588823, 0.996126], [5.551249, 0.312548, 23.197324], [6.786671, 6.726295, 0.991079], [6.791595, 2.449977, 23.205509], [0.55534, 0.177703, 5.017884], [5.526497, 1.719926, 3.033146], [1.820298, 2.440873, 5.02844], [0.615517, 1.700637, 3.020171], [3.133073, 4.517314, 4.990407], [1.82351, 3.869992, 3.052939], [2.985937, 0.401624, 4.986759], [3.07908, 5.988625, 3.026774], [4.293746, 2.420776, 5.006357], [3.069629, 1.750856, 3.019721], [5.56559, 4.604002, 5.054959], [4.32567, 3.857641, 2.99984], [6.791914, 6.717958, 5.055322], [5.532458, 6.018456, 3.025347], [1.373353, -1.631802, 15.114805], [6.214187, 0.296592, 17.083661], [4.886695, 3.891968, 15.142851], [3.474631, 3.623054, 17.124641], [7.153919, 2.936557, 15.1144], [5.712658, 2.761425, 17.120154], [3.276465, -0.072329, 15.116908], [1.870369, -0.313513, 17.084948], [6.817484, 5.411165, 15.11675], [4.142462, -1.115395, 17.09043], [2.918837, 2.35194, 15.143885], [7.60789, 4.203562, 17.073117], [5.228286, 1.419549, 15.146589], [3.82578, 1.24025, 17.132911], [2.58862, 4.807919, 11.128729], [6.115883, 0.323724, 13.097661], [4.880956, 3.888246, 11.137455], [3.46675, 3.675945, 13.088944], [7.175618, 2.975755, 11.130217], [5.757027, 2.765793, 13.089943], [3.299851, -0.081023, 11.125675], [1.879931, -0.293479, 13.07839], [6.827934, 5.419736, 11.147364], [5.404548, 5.209185, 13.095783], [2.945562, 2.358222, 11.13815], [1.527647, 2.14942, 13.098182], [5.236227, 1.447834, 11.136076], [3.824004, 1.23635, 13.090269], [2.50218, 4.878979, 7.135907], [7.335542, 6.752451, 9.10514], [4.832204, 3.855829, 7.158492], [3.459113, 3.708457, 9.095902], [1.061403, 0.935211, 7.106711], [5.78955, 2.766937, 9.087917], [4.601145, 6.258209, 7.135429], [1.892535, -0.272895, 9.098853], [6.842987, 5.428189, 7.158444], [5.426661, 5.196838, 9.112078], [2.968802, 2.376455, 7.088864], [1.550407, 2.177028, 9.111373], [5.241181, 1.48546, 7.093071], [3.819936, 1.244265, 9.075255]]}, "relaxed_by_dft_angstrom": {"symbols": ["Co", "Co", "Co", "Co", "Co", "Co", "Co", "Co", "Co", "Co", "Co", "Co", "Co", "Co", "Co", "Co", "Co", "Co", "Co", "Co", "Co", "Co", "Co", "Co", "Co", "Co", "Co", "Co", "Co", "Co", "Co", "Co", "Co", "Co", "Co", "Co", "Co", "Co", "Mn", "Co", "Co", "Co", "Co", "Co", "Co", "Co", "Co", "Co", "Co", "Co", "Co", "Co", "Co", "Co", "Co", "Co", "Co", "Co", "Co", "Co", "Co", "Co", "Co", "Co", "Co", "Co", "Co", "Co", "Co", "Co", "Co", "Co", "Co", "Co", "Co", "Co", "Co", "Co", "Co", "Co", "Co", "Co", "Co", "Co"], "cell": [[6.178, 2.140122, 0.0], [1.2356, 6.420366, 0.0], [1.2356, -3.56687, 24.167073]], "positions": [[3.105272, 3.188827, 21.188578], [8.106703, 4.685938, 19.215788], [3.099921, -1.112118, 21.152543], [1.826641, -1.768614, 19.181822], [4.294322, 1.038896, 21.180872], [3.066068, 0.295896, 19.166819], [5.568879, 3.146544, 21.180303], [4.330202, 2.467028, 19.208294], [5.555251, -1.11335, 21.179452], [5.59123, 4.497485, 19.196161], [6.777367, 1.018743, 21.162923], [5.439328, 0.317711, 19.212147], [8.019068, 3.178819, 21.14768], [6.825726, 2.453746, 19.148313], [0.61019, 0.302281, 0.995061], [8.028472, 4.5901, 23.173735], [1.841693, 2.450986, 0.992494], [1.844784, -1.827967, 23.196095], [3.070728, 4.573171, 1.000353], [3.074328, 0.306786, 23.183737], [4.309711, 6.72812, 1.002826], [4.320881, 2.446014, 23.198278], [4.320048, 2.434003, 0.981947], [4.311085, -1.830295, 23.186642], [5.552183, 4.588018, 1.004391], [5.550815, 0.312226, 23.190646], [6.790002, 6.728009, 0.995039], [6.79397, 2.453299, 23.200157], [0.574206, 0.159191, 5.038026], [5.535376, 1.734633, 3.039306], [1.826467, 2.433474, 5.019226], [0.625386, 1.686014, 2.981152], [3.131581, 4.501094, 5.014579], [1.805027, 3.866018, 3.057524], [2.974797, 0.406236, 4.968318], [3.093076, 5.97748, 3.023236], [4.295202, 2.398207, 5.019173], [3.076169, 1.755953, 2.996366], [5.579624, 4.598508, 5.04082], [4.306888, 3.862907, 2.962124], [6.793719, 6.720134, 5.083967], [5.540643, 6.033931, 2.975401], [1.372097, -1.636167, 15.114953], [6.220293, 0.296828, 17.092003], [4.88575, 3.891991, 15.139423], [3.476234, 3.624285, 17.134083], [7.156991, 2.934008, 15.108179], [5.711879, 2.76183, 17.111533], [3.277433, -0.073664, 15.118919], [1.877141, -0.313733, 17.08737], [6.81908, 5.409468, 15.11845], [4.148774, -1.112708, 17.088011], [2.921717, 2.350146, 15.143504], [7.609878, 4.202295, 17.07312], [5.228195, 1.417507, 15.148638], [3.828536, 1.242033, 17.141479], [2.58666, 4.808393, 11.127914], [6.116176, 0.325289, 13.102518], [4.878107, 3.887433, 11.137662], [3.465141, 3.676195, 13.093354], [7.171429, 2.973654, 11.137001], [5.756907, 2.764538, 13.097172], [3.297575, -0.083061, 11.126847], [1.882354, -0.293065, 13.086493], [6.827366, 5.417153, 11.147583], [5.405268, 5.208476, 13.102317], [2.943655, 2.355849, 11.140356], [1.526842, 2.149949, 13.108279], [5.228763, 1.445711, 11.136086], [3.823759, 1.237935, 13.098589], [2.506682, 4.891843, 7.151397], [7.33026, 6.750876, 9.119939], [4.808029, 3.856174, 7.173393], [3.450081, 3.705976, 9.112524], [1.05852, 0.943201, 7.112348], [5.786325, 2.771423, 9.096289], [4.611092, 6.242674, 7.109276], [1.894382, -0.269644, 9.103445], [6.839838, 5.43643, 7.161623], [5.421237, 5.202276, 9.123671], [2.957821, 2.377228, 7.070944], [1.547226, 2.176455, 9.1145], [5.240865, 1.496488, 7.109723], [3.813617, 1.248985, 9.075077]]}}], "run_times": ["r²SCAN lattice constants in the DFT code (2 atoms): 114 s on 16 vCPUs (AMD EPYC).", "r²SCAN equation of state in the DFT code (2 atoms): 35 s on 16 vCPUs (AMD EPYC).", "vibrations with the learned potential PET-OMat (96 atoms): 72 s on 16 vCPUs (AMD EPYC).", "search for sites, and vibrations, with the learned potential PET-OMat, 4 runs (80 to 96 atoms): 61 to 209 s each on 16 vCPUs (AMD EPYC, Intel Xeon).", "r²SCAN relaxation, 23 runs (80 to 96 atoms): 153 to 3,834 s each on 60 vCPUs (AMD EPYC).", "search for the boundary's structure with the learned potential PET-OMat, 3 runs (80 to 96 atoms): 78 to 117 s each on 16 vCPUs (Intel Xeon).", "r²SCAN relaxation (84 atoms): 2,105 s on 16 vCPUs (Intel Xeon)."]}